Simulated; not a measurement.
{"series": "The resistance that F adds to conductors' grain boundaries", "what_changes": "the conductor and its boundary, and with them the coverage, which is the calculated one nearest 3 guests per nm²", "about": "These values are gathered from the members' own records, and the series may have further members that aren't given here. A pair of members is compared in the methods that have both. The methods disagree on it if two put it in opposite orders, each by more than any stated margin, and it's otherwise too close to tell if one is within that margin. Signs are counted likewise. A percentage is null where the mean size is within the margin. Agreement between methods doesn't show that they're right.", "quantities": [{"quantity": "the added specific resistance, in fΩ m²", "methods_and_checks": [{"for": ["F at the Σ11 (113)[1-10] symmetric tilt boundary of Cu (fcc), 3.14 per nm²", "F at the Σ11 (332)[1-10] symmetric tilt boundary of Cu (fcc), 3.34 per nm²", "F at the Σ13 (431)[-111] symmetric tilt boundary of Cu (fcc), 3.07 per nm²", "F at the Σ17 (410)[001] symmetric tilt boundary of Cu (fcc), 3.79 per nm²", "F at the Σ27 (115)[1-10] symmetric tilt boundary of Cu (fcc), 3.01 per nm²", "F at the Σ3 (111)[1-10] symmetric tilt boundary of Cu (fcc), 3.01 per nm²", "F at the Σ3 (112)[1-10] symmetric tilt boundary of Cu (fcc), 3.19 per nm²", "F at the Σ5 (001) twist boundary of Cu (fcc), 3.13 per nm²", "F at the Σ5 (210)[001] symmetric tilt boundary of Cu (fcc), 3.5 per nm²", "F at the Σ5 (310)[001] symmetric tilt boundary of Cu (fcc), 2.47 per nm²", "F at the Σ7 (321)[-111] symmetric tilt boundary of Cu (fcc), 4.18 per nm²", "F at the Σ9 (114)[1-10] symmetric tilt boundary of Cu (fcc), 3.69 per nm²", "F at the Σ9 (221)[1-10] symmetric tilt boundary of Cu (fcc), 2.61 per nm²", "F as an interstitial at the (011) twin boundary of NiSi (MnP type), 3.01 per nm²", "F as an interstitial at the (011) twin boundary of TiSi2 (C54), 3.53 per nm²", "F as an interstitial at the (101) twin boundary of NiSi (MnP type), 0.99 per nm²", "F as an interstitial at the (101) twin boundary of TiSi2 (C54), 2.49 per nm²", "F as an interstitial at the (101)[010] symmetric tilt boundary of CuAl2 (θ phase), 4.34 per nm²", "F as an interstitial at the (110) twin boundary of NiSi (MnP type), 1.47 per nm²", "F as an interstitial at the (111) twin boundary of NiSi (MnP type), 0.88 per nm²", "F as an interstitial at the (112)[1-10] symmetric tilt boundary of CuAl2 (θ phase), 1.21 per nm²", "F as an interstitial at the (112)[1-10] symmetric tilt boundary of MoSi2 (C11b), 1.22 per nm²", "F as an interstitial at the (113) twin boundary of TiSi2 (C54), 1.4 per nm²", "F as an interstitial at the (131) twin boundary of TiSi2 (C54), 2.74 per nm²", "F as an interstitial at the (211) twin boundary of CuAl2 (θ phase), 2.71 per nm²", "F as an interstitial at the Σ11 (113)[1-10] symmetric tilt boundary of Al3Sc (L12), 1.81 per nm²", "F as an interstitial at the Σ3 (111)[1-10] symmetric tilt boundary of NiAl (CsCl type), 1.76 per nm²", "F as an interstitial at the Σ3 (111)[1-10] symmetric tilt boundary of RuAl (CsCl type), 3.24 per nm²", "F as an interstitial at the Σ3 (112)[1-10] symmetric tilt boundary of Al3Sc (L12), 1.22 per nm²", "F as an interstitial at the Σ3 (112)[1-10] symmetric tilt boundary of CoSi2 (fluorite), 2.89 per nm²", "F as an interstitial at the Σ3 (112)[1-10] symmetric tilt boundary of NiAl (CsCl type), 2.49 per nm²", "F as an interstitial at the Σ3 (112)[1-10] symmetric tilt boundary of RuAl (CsCl type), 2.29 per nm²", "F as an interstitial at the Σ5 (210)[001] symmetric tilt boundary of Al3Sc (L12), 0.89 per nm²", "F as an interstitial at the Σ5 (210)[001] symmetric tilt boundary of NiAl (CsCl type), 2.73 per nm²", "F as an interstitial at the Σ5 (210)[001] symmetric tilt boundary of RuAl (CsCl type), 2.51 per nm²", "F as an interstitial at the Σ5 (310)[001] symmetric tilt boundary of Al3Sc (L12), 1.89 per nm²", "F as an interstitial at the Σ5 (310)[001] symmetric tilt boundary of CoSi2 (fluorite), 1.12 per nm²", "F as an interstitial at the Σ5 (310)[001] symmetric tilt boundary of CuAl2 (θ phase), 2.2 per nm²", "F as an interstitial at the Σ5 (310)[001] symmetric tilt boundary of NiAl (CsCl type), 3.86 per nm²", "F as an interstitial at the Σ5 (310)[001] symmetric tilt boundary of RuAl (CsCl type), 3.55 per nm²", "F as an interstitial at the Σ7 (321)[-111] symmetric tilt boundary of NiAl (CsCl type), 1.09 per nm²", "F as an interstitial at the Σ7 (321)[-111] symmetric tilt boundary of RuAl (CsCl type), 3.0 per nm²", "F as an interstitial at the Σ9 (221)[1-10] symmetric tilt boundary of CoSi2 (fluorite), 0.79 per nm²", "F as an interstitial at the Σ9 (221)[1-10] symmetric tilt boundary of NiAl (CsCl type), 4.06 per nm²", "F as an interstitial at the Σ9 (221)[1-10] symmetric tilt boundary of RuAl (CsCl type), 3.75 per nm²", "F at the (10-11)[1-210] symmetric tilt boundary of Ru (hcp), 2.53 per nm²", "F at the (10-12)[1-210] symmetric tilt boundary of Ru (hcp), 2.92 per nm²", "F at the (10-13)[1-210] symmetric tilt boundary of Ru (hcp), 2.25 per nm²", "F at the (11-21)[1-100] symmetric tilt boundary of Ru (hcp), 2.39 per nm²", "F at the (11-22)[1-100] symmetric tilt boundary of Ru (hcp), 4.23 per nm²", "F at the (11-23)[1-100] symmetric tilt boundary of Ru (hcp), 3.63 per nm²", "F at the (11-24)[1-100] symmetric tilt boundary of Ru (hcp), 3.1 per nm²", "F at the (20-21)[1-210] symmetric tilt boundary of Ru (hcp), 4.18 per nm²", "F at the (21-31) twin boundary of Ru (hcp), 3.21 per nm²", "F at the Σ11 (113)[1-10] symmetric tilt boundary of Al (fcc), 2.52 per nm²", "F at the Σ11 (113)[1-10] symmetric tilt boundary of Mo (bcc), 3.04 per nm²", "F at the Σ11 (113)[1-10] symmetric tilt boundary of Rh (fcc), 2.78 per nm²", "F at the Σ11 (332)[1-10] symmetric tilt boundary of Mo (bcc), 4.3 per nm²", "F at the Σ13 (431)[-111] symmetric tilt boundary of Mo (bcc), 3.95 per nm²", "F at the Σ13 (510)[001] symmetric tilt boundary of Mo (bcc), 3.95 per nm²", "F at the Σ17 (530)[001] symmetric tilt boundary of Mo (bcc), 3.46 per nm²", "F at the Σ19 (116)[1-10] symmetric tilt boundary of Mo (bcc), 3.27 per nm²", "F at the Σ3 (110) twist boundary of Mo (bcc), 2.37 per nm²", "F at the Σ3 (111)[1-10] symmetric tilt boundary of Al (fcc), 2.89 per nm²", "F at the Σ3 (111)[1-10] symmetric tilt boundary of Mo (bcc), 2.91 per nm²", "F at the Σ3 (111)[1-10] symmetric tilt boundary of Rh (fcc), 3.2 per nm²", "F at the Σ3 (112)[1-10] symmetric tilt boundary of Al (fcc), 2.56 per nm²", "F at the Σ3 (112)[1-10] symmetric tilt boundary of Mo (bcc), 2.74 per nm²", "F at the Σ3 (112)[1-10] symmetric tilt boundary of Rh (fcc), 2.83 per nm²", "F at the Σ5 (001) twist boundary of Mo (bcc), 2.01 per nm²", "F at the Σ5 (001) twist boundary of Rh (fcc), 2.77 per nm²", "F at the Σ5 (210)[001] symmetric tilt boundary of Mo (bcc), 1.13 per nm²", "F at the Σ5 (210)[001] symmetric tilt boundary of Rh (fcc), 3.1 per nm²", "F at the Σ5 (310)[001] symmetric tilt boundary of Al (fcc), 3.96 per nm²", "F at the Σ5 (310)[001] symmetric tilt boundary of Mo (bcc), 3.19 per nm²", "F at the Σ5 (310)[001] symmetric tilt boundary of Rh (fcc), 1.09 per nm²", "F at the Σ7 (0001) twist boundary of Ru (hcp), 2.26 per nm²", "F at the Σ7 (21-30)[0001] symmetric tilt boundary of Ru (hcp), 3.28 per nm²", "F at the Σ7 (321)[-111] symmetric tilt boundary of Mo (bcc), 2.69 per nm²", "F at the Σ7 (321)[-111] symmetric tilt boundary of Rh (fcc), 3.7 per nm²", "F at the Σ9 (114)[1-10] symmetric tilt boundary of Mo (bcc), 2.37 per nm²", "F at the Σ9 (114)[1-10] symmetric tilt boundary of Rh (fcc), 3.26 per nm²", "F at the Σ9 (221)[1-10] symmetric tilt boundary of Mo (bcc), 1.12 per nm²", "F at the Σ9 (221)[1-10] symmetric tilt boundary of Rh (fcc), 2.31 per nm²"], "about": "Landauer transmission from plane-wave DFT, in r²SCAN, PBEsol and LAK (the meta-GGA of Lebeda, Aschebrock and Kümmel), across one flat, ordered boundary that r²SCAN relaxed from potentials' proposals. The resistance leaves out the perfect crystals' ballistic one. We found no usable measurement of what a known amount of an impurity adds to a boundary's resistance. On elemental metals' clean boundaries this method missed its lab check, as in earlier studies, since real polycrystals resisted up to several times as much. The guests are an ordered array, relaxed from the lowest site that a dilute search found."}, {"for": ["F at the Σ11 (113)[1-10] symmetric tilt boundary of Ir (fcc), 2.72 per nm²", "F at the Σ13 (510)[001] symmetric tilt boundary of W (bcc), 3.91 per nm²", "F at the Σ17 (530)[001] symmetric tilt boundary of W (bcc), 3.42 per nm²", "F at the Σ19 (116)[1-10] symmetric tilt boundary of W (bcc), 3.23 per nm²", "F at the Σ3 (111)[1-10] symmetric tilt boundary of Ir (fcc), 3.12 per nm²", "F at the Σ3 (111)[1-10] symmetric tilt boundary of W (bcc), 2.87 per nm²", "F at the Σ3 (112)[1-10] symmetric tilt boundary of Ir (fcc), 2.76 per nm²", "F at the Σ3 (112)[1-10] symmetric tilt boundary of W (bcc), 2.71 per nm²", "F at the Σ5 (001) twist boundary of Ir (fcc), 2.71 per nm²", "F at the Σ5 (210)[001] symmetric tilt boundary of Ir (fcc), 3.03 per nm²", "F at the Σ5 (210)[001] symmetric tilt boundary of W (bcc), 1.11 per nm²", "F at the Σ5 (310)[001] symmetric tilt boundary of Ir (fcc), 4.28 per nm²", "F at the Σ5 (310)[001] symmetric tilt boundary of W (bcc), 3.15 per nm²", "F at the Σ7 (321)[-111] symmetric tilt boundary of Ir (fcc), 3.62 per nm²", "F at the Σ9 (114)[1-10] symmetric tilt boundary of Ir (fcc), 3.19 per nm²", "F at the Σ9 (114)[1-10] symmetric tilt boundary of W (bcc), 2.35 per nm²", "F at the Σ9 (221)[1-10] symmetric tilt boundary of Ir (fcc), 2.25 per nm²"], "about": "Landauer transmission from plane-wave DFT, in r²SCAN, PBEsol, LAK (the meta-GGA of Lebeda, Aschebrock and Kümmel) and PBEsol+SOC (with spin–orbit coupling), across one flat, ordered boundary that r²SCAN relaxed from potentials' proposals. The resistance leaves out the perfect crystals' ballistic one. We found no usable measurement of what a known amount of an impurity adds to a boundary's resistance. On elemental metals' clean boundaries this method missed its lab check, as in earlier studies, since real polycrystals resisted up to several times as much. The guests are an ordered array, relaxed from the lowest site that a dilute search found."}], "members": [{"member": "F at the Σ11 (113)[1-10] symmetric tilt boundary of Cu (fcc), 3.14 per nm²", "note": "The clean boundary has 0.065 fΩ m² in r²SCAN. In r²SCAN and PBEsol and LAK this cell or the clean one lacks the second, refined self-consistent run, so their difference is less sure.", "r²SCAN": 0.312, "PBEsol": 0.3, "LAK": 0.319}, {"member": "F at the Σ11 (332)[1-10] symmetric tilt boundary of Cu (fcc), 3.34 per nm²", "note": "The clean boundary has 0.183 fΩ m² in r²SCAN. From its start at the searched site the grains slid by 0.7 Å, and neighbours' distances changed by up to 1.4 Å. So the boundary has changed its form, and the added resistance includes that. In r²SCAN and PBEsol and LAK this cell or the clean one lacks the second, refined self-consistent run, so their difference is less sure.", "r²SCAN": 0.318, "PBEsol": 0.309, "LAK": 0.323}, {"member": "F at the Σ13 (431)[-111] symmetric tilt boundary of Cu (fcc), 3.07 per nm²", "note": "The clean boundary has 0.141 fΩ m² in r²SCAN. In r²SCAN and PBEsol and LAK this cell or the clean one lacks the second, refined self-consistent run, so their difference is less sure.", "r²SCAN": 0.319, "PBEsol": 0.308, "LAK": 0.323}, {"member": "F at the Σ17 (410)[001] symmetric tilt boundary of Cu (fcc), 3.79 per nm²", "note": "The clean boundary has 0.129 fΩ m² in r²SCAN. From its start at the searched site the grains slid by 0.4 Å, and neighbours' distances changed by up to 0.3 Å. So the boundary has changed its form, and the added resistance includes that. In r²SCAN and PBEsol and LAK this cell or the clean one lacks the second, refined self-consistent run, so their difference is less sure.", "r²SCAN": 0.371, "PBEsol": 0.35, "LAK": 0.38}, {"member": "F at the Σ27 (115)[1-10] symmetric tilt boundary of Cu (fcc), 3.01 per nm²", "note": "The clean boundary has 0.121 fΩ m² in r²SCAN. The bicrystal in which it was searched was distorted even in its grains' middles, so thicker grains may have another form. From its start at the searched site the grains slid by 0.0 Å, and neighbours' distances changed by up to 1.3 Å. So the boundary has changed its form, and the added resistance includes that. In r²SCAN and PBEsol and LAK this cell or the clean one lacks the second, refined self-consistent run, so their difference is less sure. An atom moved by 0.5 Å in the last relaxation, so this form differs from the bicrystal's.", "r²SCAN": 0.222, "PBEsol": 0.208, "LAK": 0.228}, {"member": "F at the Σ3 (111)[1-10] symmetric tilt boundary of Cu (fcc), 3.01 per nm²", "note": "The clean boundary has 0.0251 fΩ m² in r²SCAN. In r²SCAN the guest hardly binds to this boundary, if at all, so it wouldn't gather there. Its site lies 1.8 Å from the plane. In r²SCAN and PBEsol and LAK this cell or the clean one lacks the second, refined self-consistent run, so their difference is less sure.", "r²SCAN": 0.325, "PBEsol": 0.315, "LAK": 0.332}, {"member": "F at the Σ3 (112)[1-10] symmetric tilt boundary of Cu (fcc), 3.19 per nm²", "note": "The clean boundary has 0.105 fΩ m² in r²SCAN. From its start at the searched site the grains slid by 0.1 Å, and neighbours' distances changed by up to 0.8 Å. So the boundary has changed its form, and the added resistance includes that. In r²SCAN and PBEsol and LAK this cell or the clean one lacks the second, refined self-consistent run, so their difference is less sure.", "r²SCAN": 0.407, "PBEsol": 0.388, "LAK": 0.418}, {"member": "F at the Σ5 (001) twist boundary of Cu (fcc), 3.13 per nm²", "note": "The clean boundary has 0.158 fΩ m² in r²SCAN. From its start at the searched site the grains slid by 1.0 Å, and neighbours' distances changed by up to 1.0 Å. So the boundary has changed its form, and the added resistance includes that. In r²SCAN and PBEsol and LAK this cell or the clean one lacks the second, refined self-consistent run, so their difference is less sure.", "r²SCAN": 0.296, "PBEsol": 0.282, "LAK": 0.302}, {"member": "F at the Σ5 (210)[001] symmetric tilt boundary of Cu (fcc), 3.5 per nm²", "note": "The clean boundary has 0.142 fΩ m² in r²SCAN.", "r²SCAN": 0.423, "PBEsol": 0.412, "LAK": 0.428}, {"member": "F at the Σ5 (310)[001] symmetric tilt boundary of Cu (fcc), 2.47 per nm²", "note": "The clean boundary has 0.153 fΩ m² in r²SCAN.", "r²SCAN": 0.235, "PBEsol": 0.225, "LAK": 0.24}, {"member": "F at the Σ7 (321)[-111] symmetric tilt boundary of Cu (fcc), 4.18 per nm²", "note": "The clean boundary has 0.157 fΩ m² in r²SCAN. In r²SCAN and PBEsol and LAK this cell or the clean one lacks the second, refined self-consistent run, so their difference is less sure.", "r²SCAN": 0.461, "PBEsol": 0.442, "LAK": 0.47}, {"member": "F at the Σ9 (114)[1-10] symmetric tilt boundary of Cu (fcc), 3.69 per nm²", "note": "The clean boundary has 0.118 fΩ m² in r²SCAN. Few or none of the search's random starts led straight to this form, so a lower one may well exist. From its start at the searched site the grains slid by 0.1 Å, and neighbours' distances changed by up to 1.2 Å. So the boundary has changed its form, and the added resistance includes that. In r²SCAN and PBEsol and LAK this cell or the clean one lacks the second, refined self-consistent run, so their difference is less sure.", "r²SCAN": 0.283, "PBEsol": 0.271, "LAK": 0.286}, {"member": "F at the Σ9 (221)[1-10] symmetric tilt boundary of Cu (fcc), 2.61 per nm²", "note": "The clean boundary has 0.248 fΩ m² in r²SCAN.", "r²SCAN": 0.264, "PBEsol": 0.254, "LAK": 0.271}, {"member": "F as an interstitial at the (011) twin boundary of NiSi (MnP type), 3.01 per nm²", "note": "The clean boundary has 1.84 fΩ m² in r²SCAN. In r²SCAN and PBEsol and LAK this cell or the clean one lacks the second, refined self-consistent run, so their difference is less sure.", "r²SCAN": 1.14, "PBEsol": 1.02, "LAK": 1.24}, {"member": "F as an interstitial at the (011) twin boundary of TiSi2 (C54), 3.53 per nm²", "note": "The clean boundary has 0.823 fΩ m² in r²SCAN.", "r²SCAN": 1.27, "PBEsol": 1.29, "LAK": 1.25}, {"member": "F as an interstitial at the (101) twin boundary of NiSi (MnP type), 0.99 per nm²", "note": "The clean boundary has 1.68 fΩ m² in r²SCAN. Few or none of the search's random starts led straight to this form, so a lower one may well exist. In r²SCAN and PBEsol and LAK this cell or the clean one lacks the second, refined self-consistent run, so their difference is less sure. In r²SCAN, PBEsol and LAK: a crystal's potential in the slab strays from its bulk's by over 0.15 eV somewhere, so the slab may be too short.", "r²SCAN": 0.38, "PBEsol": 0.34, "LAK": 0.4}, {"member": "F as an interstitial at the (101) twin boundary of TiSi2 (C54), 2.49 per nm²", "note": "The clean boundary has 0.982 fΩ m² in r²SCAN. In r²SCAN and PBEsol and LAK this cell or the clean one lacks the second, refined self-consistent run, so their difference is less sure.", "r²SCAN": 0.533, "PBEsol": 0.551, "LAK": 0.529}, {"member": "F as an interstitial at the (101)[010] symmetric tilt boundary of CuAl2 (θ phase), 4.34 per nm²", "note": "The clean boundary has 0.669 fΩ m² in r²SCAN. From its start at the searched site the grains slid by 0.0 Å, and neighbours' distances changed by up to 0.8 Å. So the boundary has changed its form, and the added resistance includes that. In r²SCAN and PBEsol and LAK this cell or the clean one lacks the second, refined self-consistent run, so their difference is less sure.", "r²SCAN": 0.446, "PBEsol": 0.367, "LAK": 0.485}, {"member": "F as an interstitial at the (110) twin boundary of NiSi (MnP type), 1.47 per nm²", "note": "The clean boundary has 1.17 fΩ m² in r²SCAN.", "r²SCAN": 0.45, "PBEsol": 0.44, "LAK": 0.46}, {"member": "F as an interstitial at the (111) twin boundary of NiSi (MnP type), 0.88 per nm²", "note": "The clean boundary has 1.55 fΩ m² in r²SCAN. In r²SCAN and PBEsol and LAK this cell or the clean one lacks the second, refined self-consistent run, so their difference is less sure.", "r²SCAN": 0.12, "PBEsol": 0.12, "LAK": 0.12}, {"member": "F as an interstitial at the (112)[1-10] symmetric tilt boundary of CuAl2 (θ phase), 1.21 per nm²", "note": "The clean boundary has 0.588 fΩ m² in r²SCAN. Its disturbed atoms lie in separate layers, or spread over more than 9 Å, so it may include a fault beside the named boundary, and its values are those of the whole. Few or none of the search's random starts led straight to this form, so a lower one may well exist. In r²SCAN and PBEsol and LAK this cell or the clean one lacks the second, refined self-consistent run, so their difference is less sure.", "r²SCAN": 0.12, "PBEsol": 0.116, "LAK": 0.126}, {"member": "F as an interstitial at the (112)[1-10] symmetric tilt boundary of MoSi2 (C11b), 1.22 per nm²", "note": "The clean boundary has 14.8 fΩ m² in r²SCAN. In r²SCAN and PBEsol and LAK this cell or the clean one lacks the second, refined self-consistent run, so their difference is less sure. That matters more in this crystal. In the transmission's longer slab r²SCAN leaves a force of 0.11 eV/Å on a relaxed atom. In r²SCAN, PBEsol and LAK: a crystal has few channels. ", "r²SCAN": -5.8, "PBEsol": -5.5, "LAK": -6.3}, {"member": "F as an interstitial at the (113) twin boundary of TiSi2 (C54), 1.4 per nm²", "note": "The clean boundary has 1.67 fΩ m² in r²SCAN. In r²SCAN and PBEsol and LAK this cell or the clean one lacks the second, refined self-consistent run, so their difference is less sure.", "r²SCAN": 0.13, "PBEsol": 0.13, "LAK": 0.14}, {"member": "F as an interstitial at the (131) twin boundary of TiSi2 (C54), 2.74 per nm²", "note": "The clean boundary has 1.94 fΩ m² in r²SCAN. In r²SCAN and PBEsol and LAK this cell or the clean one lacks the second, refined self-consistent run, so their difference is less sure.", "r²SCAN": -0.03, "PBEsol": -0.03, "LAK": -0.01}, {"member": "F as an interstitial at the (211) twin boundary of CuAl2 (θ phase), 2.71 per nm²", "note": "The clean boundary has 0.914 fΩ m² in r²SCAN. Its disturbed atoms lie in separate layers, or spread over more than 9 Å, so it may include a fault beside the named boundary, and its values are those of the whole. In r²SCAN and PBEsol and LAK this cell or the clean one lacks the second, refined self-consistent run, so their difference is less sure.", "r²SCAN": 0.09, "PBEsol": 0.082, "LAK": 0.091}, {"member": "F as an interstitial at the Σ11 (113)[1-10] symmetric tilt boundary of Al3Sc (L12), 1.81 per nm²", "note": "The clean boundary has 1.74 fΩ m² in r²SCAN. In r²SCAN and PBEsol and LAK this cell or the clean one lacks the second, refined self-consistent run, so their difference is less sure.", "r²SCAN": -0.26, "PBEsol": -0.24, "LAK": -0.27}, {"member": "F as an interstitial at the Σ3 (111)[1-10] symmetric tilt boundary of NiAl (CsCl type), 1.76 per nm²", "note": "The clean boundary has 0.7 fΩ m² in r²SCAN. In r²SCAN and PBEsol and LAK this cell or the clean one lacks the second, refined self-consistent run, so their difference is less sure.", "r²SCAN": 0.363, "PBEsol": 0.335, "LAK": 0.394}, {"member": "F as an interstitial at the Σ3 (111)[1-10] symmetric tilt boundary of RuAl (CsCl type), 3.24 per nm²", "note": "The clean boundary has 1.5 fΩ m² in r²SCAN. In r²SCAN and PBEsol and LAK this cell or the clean one lacks the second, refined self-consistent run, so their difference is less sure.", "r²SCAN": -0.18, "PBEsol": -0.21, "LAK": -0.12}, {"member": "F as an interstitial at the Σ3 (112)[1-10] symmetric tilt boundary of Al3Sc (L12), 1.22 per nm²", "note": "The clean boundary has 1.78 fΩ m² in r²SCAN. In r²SCAN and PBEsol and LAK this cell or the clean one lacks the second, refined self-consistent run, so their difference is less sure. In the transmission's longer slab r²SCAN leaves a force of 0.11 eV/Å on a relaxed atom.", "r²SCAN": -0.03, "PBEsol": -0.01, "LAK": -0.04}, {"member": "F as an interstitial at the Σ3 (112)[1-10] symmetric tilt boundary of CoSi2 (fluorite), 2.89 per nm²", "note": "The clean boundary has 1.71 fΩ m² in r²SCAN. In r²SCAN and PBEsol and LAK this cell or the clean one lacks the second, refined self-consistent run, so their difference is less sure.", "r²SCAN": 1.18, "PBEsol": 1.09, "LAK": 1.29}, {"member": "F as an interstitial at the Σ3 (112)[1-10] symmetric tilt boundary of NiAl (CsCl type), 2.49 per nm²", "note": "The clean boundary has 0.291 fΩ m² in r²SCAN. From its start at the searched site the grains slid by 0.0 Å, and neighbours' distances changed by up to 1.1 Å. So the boundary has changed its form, and the added resistance includes that. In r²SCAN and PBEsol and LAK this cell or the clean one lacks the second, refined self-consistent run, so their difference is less sure.", "r²SCAN": 0.149, "PBEsol": 0.138, "LAK": 0.158}, {"member": "F as an interstitial at the Σ3 (112)[1-10] symmetric tilt boundary of RuAl (CsCl type), 2.29 per nm²", "note": "The clean boundary has 0.655 fΩ m² in r²SCAN. In r²SCAN and PBEsol and LAK this cell or the clean one lacks the second, refined self-consistent run, so their difference is less sure.", "r²SCAN": 0.304, "PBEsol": 0.275, "LAK": 0.332}, {"member": "F as an interstitial at the Σ5 (210)[001] symmetric tilt boundary of Al3Sc (L12), 0.89 per nm²", "note": "The clean boundary has 1.54 fΩ m² in r²SCAN.", "r²SCAN": 0.26, "PBEsol": 0.26, "LAK": 0.27}, {"member": "F as an interstitial at the Σ5 (210)[001] symmetric tilt boundary of NiAl (CsCl type), 2.73 per nm²", "note": "The clean boundary has 0.817 fΩ m² in r²SCAN. From its start at the searched site the grains slid by 1.4 Å, and neighbours' distances changed by up to 1.3 Å. So the boundary has changed its form, and the added resistance includes that. In r²SCAN and PBEsol and LAK this cell or the clean one lacks the second, refined self-consistent run, so their difference is less sure.", "r²SCAN": 0.39, "PBEsol": 0.363, "LAK": 0.422}, {"member": "F as an interstitial at the Σ5 (210)[001] symmetric tilt boundary of RuAl (CsCl type), 2.51 per nm²", "note": "The clean boundary has 1.81 fΩ m² in r²SCAN. From its start at the searched site the grains slid by 0.2 Å, and neighbours' distances changed by up to 0.8 Å. So the boundary has changed its form, and the added resistance includes that. In r²SCAN and PBEsol and LAK this cell or the clean one lacks the second, refined self-consistent run, so their difference is less sure. In the transmission's longer slab r²SCAN leaves a force of 0.16 eV/Å on a relaxed atom.", "r²SCAN": 0.21, "PBEsol": 0.17, "LAK": 0.23}, {"member": "F as an interstitial at the Σ5 (310)[001] symmetric tilt boundary of Al3Sc (L12), 1.89 per nm²", "note": "The clean boundary has 1.79 fΩ m² in r²SCAN. In r²SCAN and PBEsol and LAK this cell or the clean one lacks the second, refined self-consistent run, so their difference is less sure.", "r²SCAN": 0.13, "PBEsol": 0.11, "LAK": 0.15}, {"member": "F as an interstitial at the Σ5 (310)[001] symmetric tilt boundary of CoSi2 (fluorite), 1.12 per nm²", "note": "The clean boundary has 2.35 fΩ m² in r²SCAN. Few or none of the search's random starts led straight to this form, so a lower one may well exist. In r²SCAN and PBEsol and LAK this cell or the clean one lacks the second, refined self-consistent run, so their difference is less sure.", "r²SCAN": 0.7, "PBEsol": 0.61, "LAK": 0.78}, {"member": "F as an interstitial at the Σ5 (310)[001] symmetric tilt boundary of CuAl2 (θ phase), 2.2 per nm²", "note": "The clean boundary has 0.502 fΩ m² in r²SCAN. Its disturbed atoms lie in separate layers, or spread over more than 9 Å, so it may include a fault beside the named boundary, and its values are those of the whole. In r²SCAN and PBEsol and LAK this cell or the clean one lacks the second, refined self-consistent run, so their difference is less sure.", "r²SCAN": 0.235, "PBEsol": 0.234, "LAK": 0.241}, {"member": "F as an interstitial at the Σ5 (310)[001] symmetric tilt boundary of NiAl (CsCl type), 3.86 per nm²", "note": "The clean boundary has 0.575 fΩ m² in r²SCAN. From its start at the searched site the grains slid by 0.6 Å, and neighbours' distances changed by up to 0.7 Å. So the boundary has changed its form, and the added resistance includes that.", "r²SCAN": 0.57, "PBEsol": 0.551, "LAK": 0.592}, {"member": "F as an interstitial at the Σ5 (310)[001] symmetric tilt boundary of RuAl (CsCl type), 3.55 per nm²", "note": "The clean boundary has 2.39 fΩ m² in r²SCAN. In r²SCAN and PBEsol and LAK this cell or the clean one lacks the second, refined self-consistent run, so their difference is less sure. In the transmission's longer slab r²SCAN leaves a force of 0.11 eV/Å on a relaxed atom.", "r²SCAN": -0.27, "PBEsol": -0.23, "LAK": -0.24}, {"member": "F as an interstitial at the Σ7 (321)[-111] symmetric tilt boundary of NiAl (CsCl type), 1.09 per nm²", "note": "The clean boundary has 0.739 fΩ m² in r²SCAN. In r²SCAN and PBEsol and LAK this cell or the clean one lacks the second, refined self-consistent run, so their difference is less sure.", "r²SCAN": 0.117, "PBEsol": 0.106, "LAK": 0.126}, {"member": "F as an interstitial at the Σ7 (321)[-111] symmetric tilt boundary of RuAl (CsCl type), 3.0 per nm²", "note": "The clean boundary has 1.12 fΩ m² in r²SCAN. In r²SCAN and PBEsol and LAK this cell or the clean one lacks the second, refined self-consistent run, so their difference is less sure.", "r²SCAN": 0.13, "PBEsol": 0.12, "LAK": 0.16}, {"member": "F as an interstitial at the Σ9 (221)[1-10] symmetric tilt boundary of CoSi2 (fluorite), 0.79 per nm²", "note": "The clean boundary has 1.98 fΩ m² in r²SCAN. From its start at the searched site the grains slid by 0.4 Å, and neighbours' distances changed by up to 0.3 Å. So the boundary has changed its form, and the added resistance includes that. In r²SCAN and PBEsol and LAK this cell or the clean one lacks the second, refined self-consistent run, so their difference is less sure.", "r²SCAN": 0.63, "PBEsol": 0.56, "LAK": 0.67}, {"member": "F as an interstitial at the Σ9 (221)[1-10] symmetric tilt boundary of NiAl (CsCl type), 4.06 per nm²", "note": "The clean boundary has 1.11 fΩ m² in r²SCAN. Few or none of the search's random starts led straight to this form, so a lower one may well exist. In r²SCAN and PBEsol and LAK this cell or the clean one lacks the second, refined self-consistent run, so their difference is less sure.", "r²SCAN": 0.51, "PBEsol": 0.45, "LAK": 0.57}, {"member": "F as an interstitial at the Σ9 (221)[1-10] symmetric tilt boundary of RuAl (CsCl type), 3.75 per nm²", "note": "The clean boundary has 0.85 fΩ m² in r²SCAN. In r²SCAN and PBEsol and LAK this cell or the clean one lacks the second, refined self-consistent run, so their difference is less sure.", "r²SCAN": 0.496, "PBEsol": 0.461, "LAK": 0.516}, {"member": "F at the (10-11)[1-210] symmetric tilt boundary of Ru (hcp), 2.53 per nm²", "note": "The clean boundary has 0.284 fΩ m² in r²SCAN.", "r²SCAN": 0.362, "PBEsol": 0.364, "LAK": 0.366}, {"member": "F at the (10-12)[1-210] symmetric tilt boundary of Ru (hcp), 2.92 per nm²", "note": "The clean boundary has 0.543 fΩ m² in r²SCAN. In the transmission's longer slab r²SCAN leaves a force of 0.12 eV/Å on a relaxed atom.", "r²SCAN": 0.139, "PBEsol": 0.137, "LAK": 0.143}, {"member": "F at the (10-13)[1-210] symmetric tilt boundary of Ru (hcp), 2.25 per nm²", "note": "The clean boundary has 0.318 fΩ m² in r²SCAN. In r²SCAN and PBEsol and LAK this cell or the clean one lacks the second, refined self-consistent run, so their difference is less sure. In the transmission's longer slab r²SCAN leaves a force of 0.16 eV/Å on a relaxed atom.", "r²SCAN": 0.173, "PBEsol": 0.172, "LAK": 0.174}, {"member": "F at the (11-21)[1-100] symmetric tilt boundary of Ru (hcp), 2.39 per nm²", "note": "The clean boundary has 0.396 fΩ m² in r²SCAN. From its start at the searched site the grains slid by 0.3 Å, and neighbours' distances changed by up to 0.7 Å. So the boundary has changed its form, and the added resistance includes that.", "r²SCAN": 0.211, "PBEsol": 0.217, "LAK": 0.205}, {"member": "F at the (11-22)[1-100] symmetric tilt boundary of Ru (hcp), 4.23 per nm²", "note": "The clean boundary has 0.392 fΩ m² in r²SCAN. In r²SCAN and PBEsol and LAK this cell or the clean one lacks the second, refined self-consistent run, so their difference is less sure.", "r²SCAN": 0.295, "PBEsol": 0.29, "LAK": 0.303}, {"member": "F at the (11-23)[1-100] symmetric tilt boundary of Ru (hcp), 3.63 per nm²", "note": "The clean boundary has 0.649 fΩ m² in r²SCAN. From its start at the searched site the grains slid by 0.7 Å, and neighbours' distances changed by up to 0.7 Å. So the boundary has changed its form, and the added resistance includes that. In r²SCAN and PBEsol and LAK this cell or the clean one lacks the second, refined self-consistent run, so their difference is less sure. In the transmission's longer slab r²SCAN leaves a force of 0.13 eV/Å on a relaxed atom.", "r²SCAN": 0.165, "PBEsol": 0.162, "LAK": 0.167}, {"member": "F at the (11-24)[1-100] symmetric tilt boundary of Ru (hcp), 3.1 per nm²", "note": "The clean boundary has 0.742 fΩ m² in r²SCAN. In r²SCAN and PBEsol and LAK this cell or the clean one lacks the second, refined self-consistent run, so their difference is less sure. In the transmission's longer slab r²SCAN leaves a force of 0.17 eV/Å on a relaxed atom.", "r²SCAN": 0.12, "PBEsol": 0.114, "LAK": 0.128}, {"member": "F at the (20-21)[1-210] symmetric tilt boundary of Ru (hcp), 4.18 per nm²", "note": "The clean boundary has 0.466 fΩ m² in r²SCAN. From its start at the searched site the grains slid by 0.1 Å, and neighbours' distances changed by up to 1.5 Å. So the boundary has changed its form, and the added resistance includes that. In r²SCAN and PBEsol and LAK this cell or the clean one lacks the second, refined self-consistent run, so their difference is less sure. In the transmission's longer slab r²SCAN leaves a force of 0.17 eV/Å on a relaxed atom.", "r²SCAN": 0.264, "PBEsol": 0.26, "LAK": 0.273}, {"member": "F at the (21-31) twin boundary of Ru (hcp), 3.21 per nm²", "note": "The clean boundary has 0.767 fΩ m² in r²SCAN. From its start at the searched site the grains slid by 0.4 Å, and neighbours' distances changed by up to 0.4 Å. So the boundary has changed its form, and the added resistance includes that. In r²SCAN and PBEsol and LAK this cell or the clean one lacks the second, refined self-consistent run, so their difference is less sure.", "r²SCAN": 0.132, "PBEsol": 0.125, "LAK": 0.136}, {"member": "F at the Σ11 (113)[1-10] symmetric tilt boundary of Al (fcc), 2.52 per nm²", "note": "The clean boundary has 0.347 fΩ m² in r²SCAN. In r²SCAN and PBEsol and LAK this cell or the clean one lacks the second, refined self-consistent run, so their difference is less sure.", "r²SCAN": 0.138, "PBEsol": 0.15, "LAK": 0.139}, {"member": "F at the Σ11 (113)[1-10] symmetric tilt boundary of Ir (fcc), 2.72 per nm²", "note": "The clean boundary has 0.286 fΩ m² in r²SCAN. In PBEsol+SOC this cell or the clean one lacks the second, refined self-consistent run, so their difference is less sure.", "r²SCAN": 0.19, "PBEsol": 0.183, "LAK": 0.199, "PBEsol+SOC": 0.172}, {"member": "F at the Σ11 (113)[1-10] symmetric tilt boundary of Mo (bcc), 3.04 per nm²", "note": "The clean boundary has 0.858 fΩ m² in r²SCAN. From its start at the searched site the grains slid by 0.3 Å, and neighbours' distances changed by up to 1.4 Å. So the boundary has changed its form, and the added resistance includes that. In r²SCAN and PBEsol and LAK this cell or the clean one lacks the second, refined self-consistent run, so their difference is less sure. In the transmission's longer slab r²SCAN leaves a force of 0.15 eV/Å on a relaxed atom.", "r²SCAN": 0.201, "PBEsol": 0.194, "LAK": 0.205}, {"member": "F at the Σ11 (113)[1-10] symmetric tilt boundary of Rh (fcc), 2.78 per nm²", "note": "The clean boundary has 0.194 fΩ m² in r²SCAN.", "r²SCAN": 0.135, "PBEsol": 0.133, "LAK": 0.136}, {"member": "F at the Σ11 (332)[1-10] symmetric tilt boundary of Mo (bcc), 4.3 per nm²", "note": "The clean boundary has 0.914 fΩ m² in r²SCAN. In r²SCAN and PBEsol and LAK this cell or the clean one lacks the second, refined self-consistent run, so their difference is less sure. In the transmission's longer slab r²SCAN leaves a force of 0.12 eV/Å on a relaxed atom.", "r²SCAN": 0.146, "PBEsol": 0.126, "LAK": 0.159}, {"member": "F at the Σ13 (431)[-111] symmetric tilt boundary of Mo (bcc), 3.95 per nm²", "note": "The clean boundary has 0.811 fΩ m² in r²SCAN. In r²SCAN and PBEsol and LAK this cell or the clean one lacks the second, refined self-consistent run, so their difference is less sure. In the transmission's longer slab r²SCAN leaves a force of 0.11 eV/Å on a relaxed atom.", "r²SCAN": 0.303, "PBEsol": 0.277, "LAK": 0.316}, {"member": "F at the Σ13 (510)[001] symmetric tilt boundary of Mo (bcc), 3.95 per nm²", "note": "The clean boundary has 0.588 fΩ m² in r²SCAN. In r²SCAN and PBEsol and LAK this cell or the clean one lacks the second, refined self-consistent run, so their difference is less sure.", "r²SCAN": 0.675, "PBEsol": 0.618, "LAK": 0.752}, {"member": "F at the Σ13 (510)[001] symmetric tilt boundary of W (bcc), 3.91 per nm²", "note": "The clean boundary has 0.788 fΩ m² in r²SCAN. In r²SCAN and PBEsol and LAK and PBEsol+SOC this cell or the clean one lacks the second, refined self-consistent run, so their difference is less sure.", "r²SCAN": 1.21, "PBEsol": 0.974, "LAK": 1.54, "PBEsol+SOC": 1.05}, {"member": "F at the Σ17 (530)[001] symmetric tilt boundary of Mo (bcc), 3.46 per nm²", "note": "The clean boundary has 0.86 fΩ m² in r²SCAN. From its start at the searched site the grains slid by 1.8 Å, and neighbours' distances changed by up to 1.8 Å. So the boundary has changed its form, and the added resistance includes that. In r²SCAN and PBEsol and LAK this cell or the clean one lacks the second, refined self-consistent run, so their difference is less sure.", "r²SCAN": 0.104, "PBEsol": 0.106, "LAK": 0.09}, {"member": "F at the Σ17 (530)[001] symmetric tilt boundary of W (bcc), 3.42 per nm²", "note": "The clean boundary has 1.54 fΩ m² in r²SCAN. From its start at the searched site the grains slid by 0.9 Å, and neighbours' distances changed by up to 1.1 Å. So the boundary has changed its form, and the added resistance includes that. In r²SCAN and PBEsol and LAK and PBEsol+SOC this cell or the clean one lacks the second, refined self-consistent run, so their difference is less sure. In the transmission's longer slab r²SCAN leaves a force of 0.14 eV/Å on a relaxed atom.", "r²SCAN": -0.11, "PBEsol": -0.1, "LAK": -0.02, "PBEsol+SOC": -0.08}, {"member": "F at the Σ19 (116)[1-10] symmetric tilt boundary of Mo (bcc), 3.27 per nm²", "note": "The clean boundary has 0.851 fΩ m² in r²SCAN. From its start at the searched site the grains slid by 0.5 Å, and neighbours' distances changed by up to 1.1 Å. So the boundary has changed its form, and the added resistance includes that. In r²SCAN and PBEsol and LAK this cell or the clean one lacks the second, refined self-consistent run, so their difference is less sure.", "r²SCAN": 0.077, "PBEsol": 0.095, "LAK": 0.051}, {"member": "F at the Σ19 (116)[1-10] symmetric tilt boundary of W (bcc), 3.23 per nm²", "note": "The clean boundary has 1.3 fΩ m² in r²SCAN. From its start at the searched site the grains slid by 0.4 Å, and neighbours' distances changed by up to 1.1 Å. So the boundary has changed its form, and the added resistance includes that. The methods differ by more than twofold on what the guest adds, so its size is unsettled. In r²SCAN and PBEsol and LAK and PBEsol+SOC this cell or the clean one lacks the second, refined self-consistent run, so their difference is less sure. In the transmission's longer slab r²SCAN leaves a force of 0.11 eV/Å on a relaxed atom.", "r²SCAN": -0.08, "PBEsol": 0.0, "LAK": -0.2, "PBEsol+SOC": 0.03}, {"member": "F at the Σ3 (110) twist boundary of Mo (bcc), 2.37 per nm²", "note": "The clean boundary has 0.76 fΩ m² in r²SCAN. In r²SCAN and PBEsol and LAK this cell or the clean one lacks the second, refined self-consistent run, so their difference is less sure.", "r²SCAN": 0.302, "PBEsol": 0.274, "LAK": 0.331}, {"member": "F at the Σ3 (111)[1-10] symmetric tilt boundary of Al (fcc), 2.89 per nm²", "note": "The clean boundary has 0.136 fΩ m² in r²SCAN. In r²SCAN the guest hardly binds to this boundary, if at all, so it wouldn't gather there. Its site lies 1.8 Å from the plane. In r²SCAN and PBEsol and LAK this cell or the clean one lacks the second, refined self-consistent run, so their difference is less sure.", "r²SCAN": 0.194, "PBEsol": 0.168, "LAK": 0.209}, {"member": "F at the Σ3 (111)[1-10] symmetric tilt boundary of Ir (fcc), 3.12 per nm²", "note": "The clean boundary has 0.0979 fΩ m² in r²SCAN. In r²SCAN and PBEsol and LAK and PBEsol+SOC this cell or the clean one lacks the second, refined self-consistent run, so their difference is less sure.", "r²SCAN": 0.28, "PBEsol": 0.283, "LAK": 0.284, "PBEsol+SOC": 0.285}, {"member": "F at the Σ3 (111)[1-10] symmetric tilt boundary of Mo (bcc), 2.91 per nm²", "note": "The clean boundary has 0.785 fΩ m² in r²SCAN. In r²SCAN and PBEsol and LAK this cell or the clean one lacks the second, refined self-consistent run, so their difference is less sure.", "r²SCAN": 0.085, "PBEsol": 0.078, "LAK": 0.095}, {"member": "F at the Σ3 (111)[1-10] symmetric tilt boundary of Rh (fcc), 3.2 per nm²", "note": "The clean boundary has 0.0737 fΩ m² in r²SCAN. In r²SCAN and PBEsol and LAK this cell or the clean one lacks the second, refined self-consistent run, so their difference is less sure.", "r²SCAN": 0.228, "PBEsol": 0.231, "LAK": 0.225}, {"member": "F at the Σ3 (111)[1-10] symmetric tilt boundary of W (bcc), 2.87 per nm²", "note": "The clean boundary has 1.47 fΩ m² in r²SCAN. From its start at the searched site the grains slid by 0.4 Å, and neighbours' distances changed by up to 0.5 Å. So the boundary has changed its form, and the added resistance includes that. The methods differ by more than twofold on what the guest adds, so its size is unsettled. In r²SCAN and PBEsol and LAK and PBEsol+SOC this cell or the clean one lacks the second, refined self-consistent run, so their difference is less sure.", "r²SCAN": -0.09, "PBEsol": -0.11, "LAK": -0.06, "PBEsol+SOC": 0.03}, {"member": "F at the Σ3 (112)[1-10] symmetric tilt boundary of Al (fcc), 2.56 per nm²", "note": "The clean boundary has 0.339 fΩ m² in r²SCAN. In r²SCAN and PBEsol and LAK this cell or the clean one lacks the second, refined self-consistent run, so their difference is less sure.", "r²SCAN": 0.165, "PBEsol": 0.159, "LAK": 0.168}, {"member": "F at the Σ3 (112)[1-10] symmetric tilt boundary of Ir (fcc), 2.76 per nm²", "note": "The clean boundary has 0.575 fΩ m² in r²SCAN. In r²SCAN and PBEsol and LAK and PBEsol+SOC this cell or the clean one lacks the second, refined self-consistent run, so their difference is less sure.", "r²SCAN": 0.137, "PBEsol": 0.133, "LAK": 0.146, "PBEsol+SOC": 0.123}, {"member": "F at the Σ3 (112)[1-10] symmetric tilt boundary of Mo (bcc), 2.74 per nm²", "note": "The clean boundary has 0.653 fΩ m² in r²SCAN. In the transmission's longer slab r²SCAN leaves a force of 0.12 eV/Å on a relaxed atom.", "r²SCAN": 0.275, "PBEsol": 0.243, "LAK": 0.316}, {"member": "F at the Σ3 (112)[1-10] symmetric tilt boundary of Rh (fcc), 2.83 per nm²", "note": "The clean boundary has 0.367 fΩ m² in r²SCAN. In r²SCAN and PBEsol and LAK this cell or the clean one lacks the second, refined self-consistent run, so their difference is less sure.", "r²SCAN": 0.118, "PBEsol": 0.113, "LAK": 0.123}, {"member": "F at the Σ3 (112)[1-10] symmetric tilt boundary of W (bcc), 2.71 per nm²", "note": "The clean boundary has 0.995 fΩ m² in r²SCAN. In r²SCAN and PBEsol and LAK and PBEsol+SOC this cell or the clean one lacks the second, refined self-consistent run, so their difference is less sure. In the transmission's longer slab r²SCAN leaves a force of 0.11 eV/Å on a relaxed atom.", "r²SCAN": 0.479, "PBEsol": 0.407, "LAK": 0.59, "PBEsol+SOC": 0.46}, {"member": "F at the Σ5 (001) twist boundary of Ir (fcc), 2.71 per nm²", "note": "The clean boundary has 0.604 fΩ m² in r²SCAN. From its start at the searched site the grains slid by 0.4 Å, and neighbours' distances changed by up to 0.4 Å. So the boundary has changed its form, and the added resistance includes that. In r²SCAN and PBEsol and LAK and PBEsol+SOC this cell or the clean one lacks the second, refined self-consistent run, so their difference is less sure.", "r²SCAN": 0.152, "PBEsol": 0.138, "LAK": 0.17, "PBEsol+SOC": 0.135}, {"member": "F at the Σ5 (001) twist boundary of Mo (bcc), 2.01 per nm²", "note": "The clean boundary has 1.12 fΩ m² in r²SCAN. In r²SCAN and PBEsol and LAK this cell or the clean one lacks the second, refined self-consistent run, so their difference is less sure. In the transmission's longer slab r²SCAN leaves a force of 0.12 eV/Å on a relaxed atom.", "r²SCAN": 0.27, "PBEsol": 0.24, "LAK": 0.3}, {"member": "F at the Σ5 (001) twist boundary of Rh (fcc), 2.77 per nm²", "note": "The clean boundary has 0.398 fΩ m² in r²SCAN. From its start at the searched site the grains slid by 0.4 Å, and neighbours' distances changed by up to 0.3 Å. So the boundary has changed its form, and the added resistance includes that. In r²SCAN and PBEsol and LAK this cell or the clean one lacks the second, refined self-consistent run, so their difference is less sure.", "r²SCAN": 0.103, "PBEsol": 0.094, "LAK": 0.11}, {"member": "F at the Σ5 (210)[001] symmetric tilt boundary of Ir (fcc), 3.03 per nm²", "note": "The clean boundary has 0.458 fΩ m² in r²SCAN. From its start at the searched site the grains slid by 0.4 Å, and neighbours' distances changed by up to 0.6 Å. So the boundary has changed its form, and the added resistance includes that. In PBEsol+SOC this cell or the clean one lacks the second, refined self-consistent run, so their difference is less sure. In the transmission's longer slab r²SCAN leaves a force of 0.10 eV/Å on a relaxed atom.", "r²SCAN": 0.329, "PBEsol": 0.307, "LAK": 0.35, "PBEsol+SOC": 0.289}, {"member": "F at the Σ5 (210)[001] symmetric tilt boundary of Mo (bcc), 1.13 per nm²", "note": "The clean boundary has 0.946 fΩ m² in r²SCAN. In r²SCAN and PBEsol and LAK this cell or the clean one lacks the second, refined self-consistent run, so their difference is less sure.", "r²SCAN": -0.079, "PBEsol": -0.081, "LAK": -0.072}, {"member": "F at the Σ5 (210)[001] symmetric tilt boundary of Rh (fcc), 3.1 per nm²", "note": "The clean boundary has 0.309 fΩ m² in r²SCAN. From its start at the searched site the grains slid by 1.2 Å, and neighbours' distances changed by up to 1.2 Å. So the boundary has changed its form, and the added resistance includes that. In the transmission's longer slab r²SCAN leaves a force of 0.12 eV/Å on a relaxed atom.", "r²SCAN": 0.176, "PBEsol": 0.165, "LAK": 0.182}, {"member": "F at the Σ5 (210)[001] symmetric tilt boundary of W (bcc), 1.11 per nm²", "note": "The clean boundary has 1.42 fΩ m² in r²SCAN. The methods differ by more than twofold on what the guest adds, so its size is unsettled. In r²SCAN and PBEsol and LAK and PBEsol+SOC this cell or the clean one lacks the second, refined self-consistent run, so their difference is less sure. In the transmission's longer slab r²SCAN leaves a force of 0.14 eV/Å on a relaxed atom.", "r²SCAN": -0.09, "PBEsol": -0.1, "LAK": -0.02, "PBEsol+SOC": -0.12}, {"member": "F at the Σ5 (310)[001] symmetric tilt boundary of Al (fcc), 3.96 per nm²", "note": "The clean boundary has 0.345 fΩ m² in r²SCAN. From its start at the searched site the grains slid by 0.4 Å, and neighbours' distances changed by up to 0.4 Å. So the boundary has changed its form, and the added resistance includes that. In r²SCAN and PBEsol and LAK this cell or the clean one lacks the second, refined self-consistent run, so their difference is less sure.", "r²SCAN": 0.46, "PBEsol": 0.441, "LAK": 0.477}, {"member": "F at the Σ5 (310)[001] symmetric tilt boundary of Ir (fcc), 4.28 per nm²", "note": "The clean boundary has 0.789 fΩ m² in r²SCAN. From its start at the searched site the grains slid by 0.6 Å, and neighbours' distances changed by up to 0.7 Å. So the boundary has changed its form, and the added resistance includes that. The methods differ by more than twofold on what the guest adds, so its size is unsettled. In r²SCAN and PBEsol and LAK and PBEsol+SOC this cell or the clean one lacks the second, refined self-consistent run, so their difference is less sure. In the transmission's longer slab r²SCAN leaves a force of 0.10 eV/Å on a relaxed atom.", "r²SCAN": 0.084, "PBEsol": 0.061, "LAK": 0.094, "PBEsol+SOC": 0.015}, {"member": "F at the Σ5 (310)[001] symmetric tilt boundary of Mo (bcc), 3.19 per nm²", "note": "The clean boundary has 0.666 fΩ m² in r²SCAN.", "r²SCAN": 0.341, "PBEsol": 0.305, "LAK": 0.386}, {"member": "F at the Σ5 (310)[001] symmetric tilt boundary of Rh (fcc), 1.09 per nm²", "note": "The clean boundary has 0.525 fΩ m² in r²SCAN. In r²SCAN and PBEsol and LAK this cell or the clean one lacks the second, refined self-consistent run, so their difference is less sure. In the transmission's longer slab r²SCAN leaves a force of 0.12 eV/Å on a relaxed atom.", "r²SCAN": -0.027, "PBEsol": -0.033, "LAK": -0.018}, {"member": "F at the Σ5 (310)[001] symmetric tilt boundary of W (bcc), 3.15 per nm²", "note": "The clean boundary has 1.13 fΩ m² in r²SCAN. In r²SCAN and PBEsol and LAK and PBEsol+SOC this cell or the clean one lacks the second, refined self-consistent run, so their difference is less sure.", "r²SCAN": 0.31, "PBEsol": 0.32, "LAK": 0.32, "PBEsol+SOC": 0.28}, {"member": "F at the Σ7 (0001) twist boundary of Ru (hcp), 2.26 per nm²", "note": "The clean boundary has 0.627 fΩ m² in r²SCAN. From its start at the searched site the grains slid by 0.5 Å, and neighbours' distances changed by up to 1.1 Å. So the boundary has changed its form, and the added resistance includes that. In r²SCAN and PBEsol and LAK this cell or the clean one lacks the second, refined self-consistent run, so their difference is less sure.", "r²SCAN": 0.059, "PBEsol": 0.061, "LAK": 0.059}, {"member": "F at the Σ7 (21-30)[0001] symmetric tilt boundary of Ru (hcp), 3.28 per nm²", "note": "The clean boundary has 0.576 fΩ m² in r²SCAN. From its start at the searched site the grains slid by 0.4 Å, and neighbours' distances changed by up to 0.3 Å. So the boundary has changed its form, and the added resistance includes that.", "r²SCAN": 0.037, "PBEsol": 0.029, "LAK": 0.049}, {"member": "F at the Σ7 (321)[-111] symmetric tilt boundary of Ir (fcc), 3.62 per nm²", "note": "The clean boundary has 0.755 fΩ m² in r²SCAN. From its start at the searched site the grains slid by 0.5 Å, and neighbours' distances changed by up to 0.3 Å. So the boundary has changed its form, and the added resistance includes that. In r²SCAN and PBEsol and LAK and PBEsol+SOC this cell or the clean one lacks the second, refined self-consistent run, so their difference is less sure.", "r²SCAN": 0.119, "PBEsol": 0.118, "LAK": 0.114, "PBEsol+SOC": 0.111}, {"member": "F at the Σ7 (321)[-111] symmetric tilt boundary of Mo (bcc), 2.69 per nm²", "note": "The clean boundary has 0.767 fΩ m² in r²SCAN. In r²SCAN and PBEsol and LAK this cell or the clean one lacks the second, refined self-consistent run, so their difference is less sure. In the transmission's longer slab r²SCAN leaves a force of 0.12 eV/Å on a relaxed atom.", "r²SCAN": 0.236, "PBEsol": 0.214, "LAK": 0.258}, {"member": "F at the Σ7 (321)[-111] symmetric tilt boundary of Rh (fcc), 3.7 per nm²", "note": "The clean boundary has 0.503 fΩ m² in r²SCAN. From its start at the searched site the grains slid by 0.5 Å, and neighbours' distances changed by up to 0.6 Å. So the boundary has changed its form, and the added resistance includes that. In r²SCAN and PBEsol and LAK this cell or the clean one lacks the second, refined self-consistent run, so their difference is less sure.", "r²SCAN": 0.1, "PBEsol": 0.095, "LAK": 0.104}, {"member": "F at the Σ9 (114)[1-10] symmetric tilt boundary of Ir (fcc), 3.19 per nm²", "note": "The clean boundary has 0.55 fΩ m² in r²SCAN. Few or none of the search's random starts led straight to this form, so a lower one may well exist. In r²SCAN and PBEsol and LAK and PBEsol+SOC this cell or the clean one lacks the second, refined self-consistent run, so their difference is less sure.", "r²SCAN": 0.179, "PBEsol": 0.176, "LAK": 0.188, "PBEsol+SOC": 0.158}, {"member": "F at the Σ9 (114)[1-10] symmetric tilt boundary of Mo (bcc), 2.37 per nm²", "note": "The clean boundary has 0.891 fΩ m² in r²SCAN.", "r²SCAN": 0.105, "PBEsol": 0.106, "LAK": 0.115}, {"member": "F at the Σ9 (114)[1-10] symmetric tilt boundary of Rh (fcc), 3.26 per nm²", "note": "The clean boundary has 0.41 fΩ m² in r²SCAN. From its start at the searched site the grains slid by 0.0 Å, and neighbours' distances changed by up to 1.4 Å. So the boundary has changed its form, and the added resistance includes that. In r²SCAN and PBEsol and LAK this cell or the clean one lacks the second, refined self-consistent run, so their difference is less sure.", "r²SCAN": 0.094, "PBEsol": 0.087, "LAK": 0.098}, {"member": "F at the Σ9 (114)[1-10] symmetric tilt boundary of W (bcc), 2.35 per nm²", "note": "The clean boundary has 1.32 fΩ m² in r²SCAN. The methods differ by more than twofold on what the guest adds, so its size is unsettled. In r²SCAN and PBEsol and LAK and PBEsol+SOC this cell or the clean one lacks the second, refined self-consistent run, so their difference is less sure. In the transmission's longer slab r²SCAN leaves a force of 0.10 eV/Å on a relaxed atom.", "r²SCAN": 0.41, "PBEsol": 0.32, "LAK": 0.57, "PBEsol+SOC": 0.23}, {"member": "F at the Σ9 (221)[1-10] symmetric tilt boundary of Ir (fcc), 2.25 per nm²", "note": "The clean boundary has 0.634 fΩ m² in r²SCAN. In r²SCAN and PBEsol and LAK and PBEsol+SOC this cell or the clean one lacks the second, refined self-consistent run, so their difference is less sure.", "r²SCAN": 0.031, "PBEsol": 0.038, "LAK": 0.026, "PBEsol+SOC": 0.024}, {"member": "F at the Σ9 (221)[1-10] symmetric tilt boundary of Mo (bcc), 1.12 per nm²", "note": "The clean boundary has 0.893 fΩ m² in r²SCAN. In r²SCAN and PBEsol and LAK this cell or the clean one lacks the second, refined self-consistent run, so their difference is less sure. In the transmission's longer slab r²SCAN leaves a force of 0.10 eV/Å on a relaxed atom.", "r²SCAN": -0.01, "PBEsol": 0.001, "LAK": -0.016}, {"member": "F at the Σ9 (221)[1-10] symmetric tilt boundary of Rh (fcc), 2.31 per nm²", "note": "The clean boundary has 0.405 fΩ m² in r²SCAN. In r²SCAN and PBEsol and LAK this cell or the clean one lacks the second, refined self-consistent run, so their difference is less sure.", "r²SCAN": 0.051, "PBEsol": 0.057, "LAK": 0.047}], "agreement": {"margin": 0.004, "all methods": {"on_each_member's_sign": {"agree": 98, "disagree": 2, "too_close_to_tell": 1}, "on_each_pair's_order": {"agree": 4767, "disagree": 152, "too_close_to_tell": 131}}, "PBEsol against r²SCAN": {"on_each_member's_sign": {"agree": 99, "disagree": 0, "too_close_to_tell": 2}, "on_each_pair's_order": {"agree": 4872, "disagree": 65, "too_close_to_tell": 113}, "mean_difference": -0.013, "mean_absolute_difference_as_percent_of_the_mean_size": 7.5, "mean_absolute_difference_in_changes_between_members_as_percent_of_their_mean_size": 9.5}, "LAK against r²SCAN": {"on_each_member's_sign": {"agree": 101, "disagree": 0}, "on_each_pair's_order": {"agree": 4882, "disagree": 55, "too_close_to_tell": 113}, "mean_difference": 0.0147, "mean_absolute_difference_as_percent_of_the_mean_size": 8.8, "mean_absolute_difference_in_changes_between_members_as_percent_of_their_mean_size": 11.5}, "PBEsol+SOC against r²SCAN": {"on_each_member's_sign": {"agree": 15, "disagree": 2}, "on_each_pair's_order": {"agree": 123, "disagree": 10, "too_close_to_tell": 3}, "mean_difference": -0.0205, "mean_absolute_difference_as_percent_of_the_mean_size": 20.5, "mean_absolute_difference_in_changes_between_members_as_percent_of_their_mean_size": 24.6}}}, {"quantity": "the added resistance, in % of the clean boundary's", "methods_and_checks": [{"for": ["F at the Σ11 (113)[1-10] symmetric tilt boundary of Cu (fcc), 3.14 per nm²", "F at the Σ11 (332)[1-10] symmetric tilt boundary of Cu (fcc), 3.34 per nm²", "F at the Σ13 (431)[-111] symmetric tilt boundary of Cu (fcc), 3.07 per nm²", "F at the Σ17 (410)[001] symmetric tilt boundary of Cu (fcc), 3.79 per nm²", "F at the Σ27 (115)[1-10] symmetric tilt boundary of Cu (fcc), 3.01 per nm²", "F at the Σ3 (111)[1-10] symmetric tilt boundary of Cu (fcc), 3.01 per nm²", "F at the Σ3 (112)[1-10] symmetric tilt boundary of Cu (fcc), 3.19 per nm²", "F at the Σ5 (001) twist boundary of Cu (fcc), 3.13 per nm²", "F at the Σ5 (210)[001] symmetric tilt boundary of Cu (fcc), 3.5 per nm²", "F at the Σ5 (310)[001] symmetric tilt boundary of Cu (fcc), 2.47 per nm²", "F at the Σ7 (321)[-111] symmetric tilt boundary of Cu (fcc), 4.18 per nm²", "F at the Σ9 (114)[1-10] symmetric tilt boundary of Cu (fcc), 3.69 per nm²", "F at the Σ9 (221)[1-10] symmetric tilt boundary of Cu (fcc), 2.61 per nm²", "F as an interstitial at the (011) twin boundary of NiSi (MnP type), 3.01 per nm²", "F as an interstitial at the (011) twin boundary of TiSi2 (C54), 3.53 per nm²", "F as an interstitial at the (101) twin boundary of NiSi (MnP type), 0.99 per nm²", "F as an interstitial at the (101) twin boundary of TiSi2 (C54), 2.49 per nm²", "F as an interstitial at the (101)[010] symmetric tilt boundary of CuAl2 (θ phase), 4.34 per nm²", "F as an interstitial at the (110) twin boundary of NiSi (MnP type), 1.47 per nm²", "F as an interstitial at the (111) twin boundary of NiSi (MnP type), 0.88 per nm²", "F as an interstitial at the (112)[1-10] symmetric tilt boundary of CuAl2 (θ phase), 1.21 per nm²", "F as an interstitial at the (112)[1-10] symmetric tilt boundary of MoSi2 (C11b), 1.22 per nm²", "F as an interstitial at the (113) twin boundary of TiSi2 (C54), 1.4 per nm²", "F as an interstitial at the (131) twin boundary of TiSi2 (C54), 2.74 per nm²", "F as an interstitial at the (211) twin boundary of CuAl2 (θ phase), 2.71 per nm²", "F as an interstitial at the Σ11 (113)[1-10] symmetric tilt boundary of Al3Sc (L12), 1.81 per nm²", "F as an interstitial at the Σ3 (111)[1-10] symmetric tilt boundary of NiAl (CsCl type), 1.76 per nm²", "F as an interstitial at the Σ3 (111)[1-10] symmetric tilt boundary of RuAl (CsCl type), 3.24 per nm²", "F as an interstitial at the Σ3 (112)[1-10] symmetric tilt boundary of Al3Sc (L12), 1.22 per nm²", "F as an interstitial at the Σ3 (112)[1-10] symmetric tilt boundary of CoSi2 (fluorite), 2.89 per nm²", "F as an interstitial at the Σ3 (112)[1-10] symmetric tilt boundary of NiAl (CsCl type), 2.49 per nm²", "F as an interstitial at the Σ3 (112)[1-10] symmetric tilt boundary of RuAl (CsCl type), 2.29 per nm²", "F as an interstitial at the Σ5 (210)[001] symmetric tilt boundary of Al3Sc (L12), 0.89 per nm²", "F as an interstitial at the Σ5 (210)[001] symmetric tilt boundary of NiAl (CsCl type), 2.73 per nm²", "F as an interstitial at the Σ5 (210)[001] symmetric tilt boundary of RuAl (CsCl type), 2.51 per nm²", "F as an interstitial at the Σ5 (310)[001] symmetric tilt boundary of Al3Sc (L12), 1.89 per nm²", "F as an interstitial at the Σ5 (310)[001] symmetric tilt boundary of CoSi2 (fluorite), 1.12 per nm²", "F as an interstitial at the Σ5 (310)[001] symmetric tilt boundary of CuAl2 (θ phase), 2.2 per nm²", "F as an interstitial at the Σ5 (310)[001] symmetric tilt boundary of NiAl (CsCl type), 3.86 per nm²", "F as an interstitial at the Σ5 (310)[001] symmetric tilt boundary of RuAl (CsCl type), 3.55 per nm²", "F as an interstitial at the Σ7 (321)[-111] symmetric tilt boundary of NiAl (CsCl type), 1.09 per nm²", "F as an interstitial at the Σ7 (321)[-111] symmetric tilt boundary of RuAl (CsCl type), 3.0 per nm²", "F as an interstitial at the Σ9 (221)[1-10] symmetric tilt boundary of CoSi2 (fluorite), 0.79 per nm²", "F as an interstitial at the Σ9 (221)[1-10] symmetric tilt boundary of NiAl (CsCl type), 4.06 per nm²", "F as an interstitial at the Σ9 (221)[1-10] symmetric tilt boundary of RuAl (CsCl type), 3.75 per nm²", "F at the (10-11)[1-210] symmetric tilt boundary of Ru (hcp), 2.53 per nm²", "F at the (10-12)[1-210] symmetric tilt boundary of Ru (hcp), 2.92 per nm²", "F at the (10-13)[1-210] symmetric tilt boundary of Ru (hcp), 2.25 per nm²", "F at the (11-21)[1-100] symmetric tilt boundary of Ru (hcp), 2.39 per nm²", "F at the (11-22)[1-100] symmetric tilt boundary of Ru (hcp), 4.23 per nm²", "F at the (11-23)[1-100] symmetric tilt boundary of Ru (hcp), 3.63 per nm²", "F at the (11-24)[1-100] symmetric tilt boundary of Ru (hcp), 3.1 per nm²", "F at the (20-21)[1-210] symmetric tilt boundary of Ru (hcp), 4.18 per nm²", "F at the (21-31) twin boundary of Ru (hcp), 3.21 per nm²", "F at the Σ11 (113)[1-10] symmetric tilt boundary of Al (fcc), 2.52 per nm²", "F at the Σ11 (113)[1-10] symmetric tilt boundary of Mo (bcc), 3.04 per nm²", "F at the Σ11 (113)[1-10] symmetric tilt boundary of Rh (fcc), 2.78 per nm²", "F at the Σ11 (332)[1-10] symmetric tilt boundary of Mo (bcc), 4.3 per nm²", "F at the Σ13 (431)[-111] symmetric tilt boundary of Mo (bcc), 3.95 per nm²", "F at the Σ13 (510)[001] symmetric tilt boundary of Mo (bcc), 3.95 per nm²", "F at the Σ17 (530)[001] symmetric tilt boundary of Mo (bcc), 3.46 per nm²", "F at the Σ19 (116)[1-10] symmetric tilt boundary of Mo (bcc), 3.27 per nm²", "F at the Σ3 (110) twist boundary of Mo (bcc), 2.37 per nm²", "F at the Σ3 (111)[1-10] symmetric tilt boundary of Al (fcc), 2.89 per nm²", "F at the Σ3 (111)[1-10] symmetric tilt boundary of Mo (bcc), 2.91 per nm²", "F at the Σ3 (111)[1-10] symmetric tilt boundary of Rh (fcc), 3.2 per nm²", "F at the Σ3 (112)[1-10] symmetric tilt boundary of Al (fcc), 2.56 per nm²", "F at the Σ3 (112)[1-10] symmetric tilt boundary of Mo (bcc), 2.74 per nm²", "F at the Σ3 (112)[1-10] symmetric tilt boundary of Rh (fcc), 2.83 per nm²", "F at the Σ5 (001) twist boundary of Mo (bcc), 2.01 per nm²", "F at the Σ5 (001) twist boundary of Rh (fcc), 2.77 per nm²", "F at the Σ5 (210)[001] symmetric tilt boundary of Mo (bcc), 1.13 per nm²", "F at the Σ5 (210)[001] symmetric tilt boundary of Rh (fcc), 3.1 per nm²", "F at the Σ5 (310)[001] symmetric tilt boundary of Al (fcc), 3.96 per nm²", "F at the Σ5 (310)[001] symmetric tilt boundary of Mo (bcc), 3.19 per nm²", "F at the Σ5 (310)[001] symmetric tilt boundary of Rh (fcc), 1.09 per nm²", "F at the Σ7 (0001) twist boundary of Ru (hcp), 2.26 per nm²", "F at the Σ7 (21-30)[0001] symmetric tilt boundary of Ru (hcp), 3.28 per nm²", "F at the Σ7 (321)[-111] symmetric tilt boundary of Mo (bcc), 2.69 per nm²", "F at the Σ7 (321)[-111] symmetric tilt boundary of Rh (fcc), 3.7 per nm²", "F at the Σ9 (114)[1-10] symmetric tilt boundary of Mo (bcc), 2.37 per nm²", "F at the Σ9 (114)[1-10] symmetric tilt boundary of Rh (fcc), 3.26 per nm²", "F at the Σ9 (221)[1-10] symmetric tilt boundary of Mo (bcc), 1.12 per nm²", "F at the Σ9 (221)[1-10] symmetric tilt boundary of Rh (fcc), 2.31 per nm²"], "about": "Landauer transmission from plane-wave DFT, in r²SCAN, PBEsol and LAK (the meta-GGA of Lebeda, Aschebrock and Kümmel), across one flat, ordered boundary that r²SCAN relaxed from potentials' proposals. The resistance leaves out the perfect crystals' ballistic one. We found no usable measurement of what a known amount of an impurity adds to a boundary's resistance. On elemental metals' clean boundaries this method missed its lab check, as in earlier studies, since real polycrystals resisted up to several times as much. The guests are an ordered array, relaxed from the lowest site that a dilute search found."}, {"for": ["F at the Σ11 (113)[1-10] symmetric tilt boundary of Ir (fcc), 2.72 per nm²", "F at the Σ13 (510)[001] symmetric tilt boundary of W (bcc), 3.91 per nm²", "F at the Σ17 (530)[001] symmetric tilt boundary of W (bcc), 3.42 per nm²", "F at the Σ19 (116)[1-10] symmetric tilt boundary of W (bcc), 3.23 per nm²", "F at the Σ3 (111)[1-10] symmetric tilt boundary of Ir (fcc), 3.12 per nm²", "F at the Σ3 (111)[1-10] symmetric tilt boundary of W (bcc), 2.87 per nm²", "F at the Σ3 (112)[1-10] symmetric tilt boundary of Ir (fcc), 2.76 per nm²", "F at the Σ3 (112)[1-10] symmetric tilt boundary of W (bcc), 2.71 per nm²", "F at the Σ5 (001) twist boundary of Ir (fcc), 2.71 per nm²", "F at the Σ5 (210)[001] symmetric tilt boundary of Ir (fcc), 3.03 per nm²", "F at the Σ5 (210)[001] symmetric tilt boundary of W (bcc), 1.11 per nm²", "F at the Σ5 (310)[001] symmetric tilt boundary of Ir (fcc), 4.28 per nm²", "F at the Σ5 (310)[001] symmetric tilt boundary of W (bcc), 3.15 per nm²", "F at the Σ7 (321)[-111] symmetric tilt boundary of Ir (fcc), 3.62 per nm²", "F at the Σ9 (114)[1-10] symmetric tilt boundary of Ir (fcc), 3.19 per nm²", "F at the Σ9 (114)[1-10] symmetric tilt boundary of W (bcc), 2.35 per nm²", "F at the Σ9 (221)[1-10] symmetric tilt boundary of Ir (fcc), 2.25 per nm²"], "about": "Landauer transmission from plane-wave DFT, in r²SCAN, PBEsol, LAK (the meta-GGA of Lebeda, Aschebrock and Kümmel) and PBEsol+SOC (with spin–orbit coupling), across one flat, ordered boundary that r²SCAN relaxed from potentials' proposals. The resistance leaves out the perfect crystals' ballistic one. We found no usable measurement of what a known amount of an impurity adds to a boundary's resistance. On elemental metals' clean boundaries this method missed its lab check, as in earlier studies, since real polycrystals resisted up to several times as much. The guests are an ordered array, relaxed from the lowest site that a dilute search found."}], "members": [{"member": "F at the Σ11 (113)[1-10] symmetric tilt boundary of Cu (fcc), 3.14 per nm²", "note": "The clean boundary has 0.065 fΩ m² in r²SCAN. In r²SCAN and PBEsol and LAK this cell or the clean one lacks the second, refined self-consistent run, so their difference is less sure.", "r²SCAN": 480.0, "PBEsol": 461.0, "LAK": 475.0}, {"member": "F at the Σ11 (332)[1-10] symmetric tilt boundary of Cu (fcc), 3.34 per nm²", "note": "The clean boundary has 0.183 fΩ m² in r²SCAN. From its start at the searched site the grains slid by 0.7 Å, and neighbours' distances changed by up to 1.4 Å. So the boundary has changed its form, and the added resistance includes that. In r²SCAN and PBEsol and LAK this cell or the clean one lacks the second, refined self-consistent run, so their difference is less sure.", "r²SCAN": 174.0, "PBEsol": 170.0, "LAK": 173.0}, {"member": "F at the Σ13 (431)[-111] symmetric tilt boundary of Cu (fcc), 3.07 per nm²", "note": "The clean boundary has 0.141 fΩ m² in r²SCAN. In r²SCAN and PBEsol and LAK this cell or the clean one lacks the second, refined self-consistent run, so their difference is less sure.", "r²SCAN": 226.0, "PBEsol": 218.0, "LAK": 221.0}, {"member": "F at the Σ17 (410)[001] symmetric tilt boundary of Cu (fcc), 3.79 per nm²", "note": "The clean boundary has 0.129 fΩ m² in r²SCAN. From its start at the searched site the grains slid by 0.4 Å, and neighbours' distances changed by up to 0.3 Å. So the boundary has changed its form, and the added resistance includes that. In r²SCAN and PBEsol and LAK this cell or the clean one lacks the second, refined self-consistent run, so their difference is less sure.", "r²SCAN": 288.0, "PBEsol": 274.0, "LAK": 285.0}, {"member": "F at the Σ27 (115)[1-10] symmetric tilt boundary of Cu (fcc), 3.01 per nm²", "note": "The clean boundary has 0.121 fΩ m² in r²SCAN. The bicrystal in which it was searched was distorted even in its grains' middles, so thicker grains may have another form. From its start at the searched site the grains slid by 0.0 Å, and neighbours' distances changed by up to 1.3 Å. So the boundary has changed its form, and the added resistance includes that. In r²SCAN and PBEsol and LAK this cell or the clean one lacks the second, refined self-consistent run, so their difference is less sure. An atom moved by 0.5 Å in the last relaxation, so this form differs from the bicrystal's.", "r²SCAN": 182.0, "PBEsol": 171.0, "LAK": 183.0}, {"member": "F at the Σ3 (111)[1-10] symmetric tilt boundary of Cu (fcc), 3.01 per nm²", "note": "The clean boundary has 0.0251 fΩ m² in r²SCAN. In r²SCAN the guest hardly binds to this boundary, if at all, so it wouldn't gather there. Its site lies 1.8 Å from the plane. In r²SCAN and PBEsol and LAK this cell or the clean one lacks the second, refined self-consistent run, so their difference is less sure.", "r²SCAN": 1295.0, "PBEsol": 1181.0, "LAK": 1292.0}, {"member": "F at the Σ3 (112)[1-10] symmetric tilt boundary of Cu (fcc), 3.19 per nm²", "note": "The clean boundary has 0.105 fΩ m² in r²SCAN. From its start at the searched site the grains slid by 0.1 Å, and neighbours' distances changed by up to 0.8 Å. So the boundary has changed its form, and the added resistance includes that. In r²SCAN and PBEsol and LAK this cell or the clean one lacks the second, refined self-consistent run, so their difference is less sure.", "r²SCAN": 388.0, "PBEsol": 373.0, "LAK": 383.0}, {"member": "F at the Σ5 (001) twist boundary of Cu (fcc), 3.13 per nm²", "note": "The clean boundary has 0.158 fΩ m² in r²SCAN. From its start at the searched site the grains slid by 1.0 Å, and neighbours' distances changed by up to 1.0 Å. So the boundary has changed its form, and the added resistance includes that. In r²SCAN and PBEsol and LAK this cell or the clean one lacks the second, refined self-consistent run, so their difference is less sure.", "r²SCAN": 187.0, "PBEsol": 176.0, "LAK": 193.0}, {"member": "F at the Σ5 (210)[001] symmetric tilt boundary of Cu (fcc), 3.5 per nm²", "note": "The clean boundary has 0.142 fΩ m² in r²SCAN.", "r²SCAN": 298.0, "PBEsol": 295.0, "LAK": 293.0}, {"member": "F at the Σ5 (310)[001] symmetric tilt boundary of Cu (fcc), 2.47 per nm²", "note": "The clean boundary has 0.153 fΩ m² in r²SCAN.", "r²SCAN": 154.0, "PBEsol": 148.0, "LAK": 153.0}, {"member": "F at the Σ7 (321)[-111] symmetric tilt boundary of Cu (fcc), 4.18 per nm²", "note": "The clean boundary has 0.157 fΩ m² in r²SCAN. In r²SCAN and PBEsol and LAK this cell or the clean one lacks the second, refined self-consistent run, so their difference is less sure.", "r²SCAN": 295.0, "PBEsol": 285.0, "LAK": 290.0}, {"member": "F at the Σ9 (114)[1-10] symmetric tilt boundary of Cu (fcc), 3.69 per nm²", "note": "The clean boundary has 0.118 fΩ m² in r²SCAN. Few or none of the search's random starts led straight to this form, so a lower one may well exist. From its start at the searched site the grains slid by 0.1 Å, and neighbours' distances changed by up to 1.2 Å. So the boundary has changed its form, and the added resistance includes that. In r²SCAN and PBEsol and LAK this cell or the clean one lacks the second, refined self-consistent run, so their difference is less sure.", "r²SCAN": 240.0, "PBEsol": 231.0, "LAK": 234.0}, {"member": "F at the Σ9 (221)[1-10] symmetric tilt boundary of Cu (fcc), 2.61 per nm²", "note": "The clean boundary has 0.248 fΩ m² in r²SCAN.", "r²SCAN": 106.0, "PBEsol": 103.0, "LAK": 107.0}, {"member": "F as an interstitial at the (011) twin boundary of NiSi (MnP type), 3.01 per nm²", "note": "The clean boundary has 1.84 fΩ m² in r²SCAN. In r²SCAN and PBEsol and LAK this cell or the clean one lacks the second, refined self-consistent run, so their difference is less sure.", "r²SCAN": 62.0, "PBEsol": 57.0, "LAK": 66.0}, {"member": "F as an interstitial at the (011) twin boundary of TiSi2 (C54), 3.53 per nm²", "note": "The clean boundary has 0.823 fΩ m² in r²SCAN.", "r²SCAN": 155.0, "PBEsol": 166.0, "LAK": 155.0}, {"member": "F as an interstitial at the (101) twin boundary of NiSi (MnP type), 0.99 per nm²", "note": "The clean boundary has 1.68 fΩ m² in r²SCAN. Few or none of the search's random starts led straight to this form, so a lower one may well exist. In r²SCAN and PBEsol and LAK this cell or the clean one lacks the second, refined self-consistent run, so their difference is less sure. In r²SCAN, PBEsol and LAK: a crystal's potential in the slab strays from its bulk's by over 0.15 eV somewhere, so the slab may be too short.", "r²SCAN": 22.0, "PBEsol": 21.0, "LAK": 23.0}, {"member": "F as an interstitial at the (101) twin boundary of TiSi2 (C54), 2.49 per nm²", "note": "The clean boundary has 0.982 fΩ m² in r²SCAN. In r²SCAN and PBEsol and LAK this cell or the clean one lacks the second, refined self-consistent run, so their difference is less sure.", "r²SCAN": 54.0, "PBEsol": 57.0, "LAK": 55.0}, {"member": "F as an interstitial at the (101)[010] symmetric tilt boundary of CuAl2 (θ phase), 4.34 per nm²", "note": "The clean boundary has 0.669 fΩ m² in r²SCAN. From its start at the searched site the grains slid by 0.0 Å, and neighbours' distances changed by up to 0.8 Å. So the boundary has changed its form, and the added resistance includes that. In r²SCAN and PBEsol and LAK this cell or the clean one lacks the second, refined self-consistent run, so their difference is less sure.", "r²SCAN": 67.0, "PBEsol": 57.0, "LAK": 72.0}, {"member": "F as an interstitial at the (110) twin boundary of NiSi (MnP type), 1.47 per nm²", "note": "The clean boundary has 1.17 fΩ m² in r²SCAN.", "r²SCAN": 38.0, "PBEsol": 38.0, "LAK": 39.0}, {"member": "F as an interstitial at the (111) twin boundary of NiSi (MnP type), 0.88 per nm²", "note": "The clean boundary has 1.55 fΩ m² in r²SCAN. In r²SCAN and PBEsol and LAK this cell or the clean one lacks the second, refined self-consistent run, so their difference is less sure.", "r²SCAN": 8.0, "PBEsol": 8.0, "LAK": 8.0}, {"member": "F as an interstitial at the (112)[1-10] symmetric tilt boundary of CuAl2 (θ phase), 1.21 per nm²", "note": "The clean boundary has 0.588 fΩ m² in r²SCAN. Its disturbed atoms lie in separate layers, or spread over more than 9 Å, so it may include a fault beside the named boundary, and its values are those of the whole. Few or none of the search's random starts led straight to this form, so a lower one may well exist. In r²SCAN and PBEsol and LAK this cell or the clean one lacks the second, refined self-consistent run, so their difference is less sure.", "r²SCAN": 20.0, "PBEsol": 23.0, "LAK": 21.0}, {"member": "F as an interstitial at the (112)[1-10] symmetric tilt boundary of MoSi2 (C11b), 1.22 per nm²", "note": "The clean boundary has 14.8 fΩ m² in r²SCAN. In r²SCAN and PBEsol and LAK this cell or the clean one lacks the second, refined self-consistent run, so their difference is less sure. That matters more in this crystal. In the transmission's longer slab r²SCAN leaves a force of 0.11 eV/Å on a relaxed atom. In r²SCAN, PBEsol and LAK: a crystal has few channels. ", "r²SCAN": -39.0, "PBEsol": -40.0, "LAK": -39.0}, {"member": "F as an interstitial at the (113) twin boundary of TiSi2 (C54), 1.4 per nm²", "note": "The clean boundary has 1.67 fΩ m² in r²SCAN. In r²SCAN and PBEsol and LAK this cell or the clean one lacks the second, refined self-consistent run, so their difference is less sure.", "r²SCAN": 8.0, "PBEsol": 8.0, "LAK": 8.0}, {"member": "F as an interstitial at the (131) twin boundary of TiSi2 (C54), 2.74 per nm²", "note": "The clean boundary has 1.94 fΩ m² in r²SCAN. In r²SCAN and PBEsol and LAK this cell or the clean one lacks the second, refined self-consistent run, so their difference is less sure.", "r²SCAN": -1.0, "PBEsol": -2.0, "LAK": -1.0}, {"member": "F as an interstitial at the (211) twin boundary of CuAl2 (θ phase), 2.71 per nm²", "note": "The clean boundary has 0.914 fΩ m² in r²SCAN. Its disturbed atoms lie in separate layers, or spread over more than 9 Å, so it may include a fault beside the named boundary, and its values are those of the whole. In r²SCAN and PBEsol and LAK this cell or the clean one lacks the second, refined self-consistent run, so their difference is less sure.", "r²SCAN": 10.0, "PBEsol": 9.0, "LAK": 10.0}, {"member": "F as an interstitial at the Σ11 (113)[1-10] symmetric tilt boundary of Al3Sc (L12), 1.81 per nm²", "note": "The clean boundary has 1.74 fΩ m² in r²SCAN. In r²SCAN and PBEsol and LAK this cell or the clean one lacks the second, refined self-consistent run, so their difference is less sure.", "r²SCAN": -15.0, "PBEsol": -14.0, "LAK": -15.0}, {"member": "F as an interstitial at the Σ3 (111)[1-10] symmetric tilt boundary of NiAl (CsCl type), 1.76 per nm²", "note": "The clean boundary has 0.7 fΩ m² in r²SCAN. In r²SCAN and PBEsol and LAK this cell or the clean one lacks the second, refined self-consistent run, so their difference is less sure.", "r²SCAN": 52.0, "PBEsol": 49.0, "LAK": 55.0}, {"member": "F as an interstitial at the Σ3 (111)[1-10] symmetric tilt boundary of RuAl (CsCl type), 3.24 per nm²", "note": "The clean boundary has 1.5 fΩ m² in r²SCAN. In r²SCAN and PBEsol and LAK this cell or the clean one lacks the second, refined self-consistent run, so their difference is less sure.", "r²SCAN": -12.0, "PBEsol": -14.0, "LAK": -8.0}, {"member": "F as an interstitial at the Σ3 (112)[1-10] symmetric tilt boundary of Al3Sc (L12), 1.22 per nm²", "note": "The clean boundary has 1.78 fΩ m² in r²SCAN. In r²SCAN and PBEsol and LAK this cell or the clean one lacks the second, refined self-consistent run, so their difference is less sure. In the transmission's longer slab r²SCAN leaves a force of 0.11 eV/Å on a relaxed atom.", "r²SCAN": -2.0, "PBEsol": -1.0, "LAK": -2.0}, {"member": "F as an interstitial at the Σ3 (112)[1-10] symmetric tilt boundary of CoSi2 (fluorite), 2.89 per nm²", "note": "The clean boundary has 1.71 fΩ m² in r²SCAN. In r²SCAN and PBEsol and LAK this cell or the clean one lacks the second, refined self-consistent run, so their difference is less sure.", "r²SCAN": 69.0, "PBEsol": 68.0, "LAK": 71.0}, {"member": "F as an interstitial at the Σ3 (112)[1-10] symmetric tilt boundary of NiAl (CsCl type), 2.49 per nm²", "note": "The clean boundary has 0.291 fΩ m² in r²SCAN. From its start at the searched site the grains slid by 0.0 Å, and neighbours' distances changed by up to 1.1 Å. So the boundary has changed its form, and the added resistance includes that. In r²SCAN and PBEsol and LAK this cell or the clean one lacks the second, refined self-consistent run, so their difference is less sure.", "r²SCAN": 51.0, "PBEsol": 49.0, "LAK": 52.0}, {"member": "F as an interstitial at the Σ3 (112)[1-10] symmetric tilt boundary of RuAl (CsCl type), 2.29 per nm²", "note": "The clean boundary has 0.655 fΩ m² in r²SCAN. In r²SCAN and PBEsol and LAK this cell or the clean one lacks the second, refined self-consistent run, so their difference is less sure.", "r²SCAN": 46.0, "PBEsol": 44.0, "LAK": 48.0}, {"member": "F as an interstitial at the Σ5 (210)[001] symmetric tilt boundary of Al3Sc (L12), 0.89 per nm²", "note": "The clean boundary has 1.54 fΩ m² in r²SCAN.", "r²SCAN": 17.0, "PBEsol": 18.0, "LAK": 17.0}, {"member": "F as an interstitial at the Σ5 (210)[001] symmetric tilt boundary of NiAl (CsCl type), 2.73 per nm²", "note": "The clean boundary has 0.817 fΩ m² in r²SCAN. From its start at the searched site the grains slid by 1.4 Å, and neighbours' distances changed by up to 1.3 Å. So the boundary has changed its form, and the added resistance includes that. In r²SCAN and PBEsol and LAK this cell or the clean one lacks the second, refined self-consistent run, so their difference is less sure.", "r²SCAN": 48.0, "PBEsol": 46.0, "LAK": 50.0}, {"member": "F as an interstitial at the Σ5 (210)[001] symmetric tilt boundary of RuAl (CsCl type), 2.51 per nm²", "note": "The clean boundary has 1.81 fΩ m² in r²SCAN. From its start at the searched site the grains slid by 0.2 Å, and neighbours' distances changed by up to 0.8 Å. So the boundary has changed its form, and the added resistance includes that. In r²SCAN and PBEsol and LAK this cell or the clean one lacks the second, refined self-consistent run, so their difference is less sure. In the transmission's longer slab r²SCAN leaves a force of 0.16 eV/Å on a relaxed atom.", "r²SCAN": 12.0, "PBEsol": 10.0, "LAK": 12.0}, {"member": "F as an interstitial at the Σ5 (310)[001] symmetric tilt boundary of Al3Sc (L12), 1.89 per nm²", "note": "The clean boundary has 1.79 fΩ m² in r²SCAN. In r²SCAN and PBEsol and LAK this cell or the clean one lacks the second, refined self-consistent run, so their difference is less sure.", "r²SCAN": 7.0, "PBEsol": 6.0, "LAK": 8.0}, {"member": "F as an interstitial at the Σ5 (310)[001] symmetric tilt boundary of CoSi2 (fluorite), 1.12 per nm²", "note": "The clean boundary has 2.35 fΩ m² in r²SCAN. Few or none of the search's random starts led straight to this form, so a lower one may well exist. In r²SCAN and PBEsol and LAK this cell or the clean one lacks the second, refined self-consistent run, so their difference is less sure.", "r²SCAN": 30.0, "PBEsol": 28.0, "LAK": 31.0}, {"member": "F as an interstitial at the Σ5 (310)[001] symmetric tilt boundary of CuAl2 (θ phase), 2.2 per nm²", "note": "The clean boundary has 0.502 fΩ m² in r²SCAN. Its disturbed atoms lie in separate layers, or spread over more than 9 Å, so it may include a fault beside the named boundary, and its values are those of the whole. In r²SCAN and PBEsol and LAK this cell or the clean one lacks the second, refined self-consistent run, so their difference is less sure.", "r²SCAN": 47.0, "PBEsol": 52.0, "LAK": 46.0}, {"member": "F as an interstitial at the Σ5 (310)[001] symmetric tilt boundary of NiAl (CsCl type), 3.86 per nm²", "note": "The clean boundary has 0.575 fΩ m² in r²SCAN. From its start at the searched site the grains slid by 0.6 Å, and neighbours' distances changed by up to 0.7 Å. So the boundary has changed its form, and the added resistance includes that.", "r²SCAN": 99.0, "PBEsol": 99.0, "LAK": 100.0}, {"member": "F as an interstitial at the Σ5 (310)[001] symmetric tilt boundary of RuAl (CsCl type), 3.55 per nm²", "note": "The clean boundary has 2.39 fΩ m² in r²SCAN. In r²SCAN and PBEsol and LAK this cell or the clean one lacks the second, refined self-consistent run, so their difference is less sure. In the transmission's longer slab r²SCAN leaves a force of 0.11 eV/Å on a relaxed atom.", "r²SCAN": -11.0, "PBEsol": -10.0, "LAK": -10.0}, {"member": "F as an interstitial at the Σ7 (321)[-111] symmetric tilt boundary of NiAl (CsCl type), 1.09 per nm²", "note": "The clean boundary has 0.739 fΩ m² in r²SCAN. In r²SCAN and PBEsol and LAK this cell or the clean one lacks the second, refined self-consistent run, so their difference is less sure.", "r²SCAN": 16.0, "PBEsol": 15.0, "LAK": 16.0}, {"member": "F as an interstitial at the Σ7 (321)[-111] symmetric tilt boundary of RuAl (CsCl type), 3.0 per nm²", "note": "The clean boundary has 1.12 fΩ m² in r²SCAN. In r²SCAN and PBEsol and LAK this cell or the clean one lacks the second, refined self-consistent run, so their difference is less sure.", "r²SCAN": 12.0, "PBEsol": 11.0, "LAK": 13.0}, {"member": "F as an interstitial at the Σ9 (221)[1-10] symmetric tilt boundary of CoSi2 (fluorite), 0.79 per nm²", "note": "The clean boundary has 1.98 fΩ m² in r²SCAN. From its start at the searched site the grains slid by 0.4 Å, and neighbours' distances changed by up to 0.3 Å. So the boundary has changed its form, and the added resistance includes that. In r²SCAN and PBEsol and LAK this cell or the clean one lacks the second, refined self-consistent run, so their difference is less sure.", "r²SCAN": 32.0, "PBEsol": 30.0, "LAK": 33.0}, {"member": "F as an interstitial at the Σ9 (221)[1-10] symmetric tilt boundary of NiAl (CsCl type), 4.06 per nm²", "note": "The clean boundary has 1.11 fΩ m² in r²SCAN. Few or none of the search's random starts led straight to this form, so a lower one may well exist. In r²SCAN and PBEsol and LAK this cell or the clean one lacks the second, refined self-consistent run, so their difference is less sure.", "r²SCAN": 45.0, "PBEsol": 42.0, "LAK": 48.0}, {"member": "F as an interstitial at the Σ9 (221)[1-10] symmetric tilt boundary of RuAl (CsCl type), 3.75 per nm²", "note": "The clean boundary has 0.85 fΩ m² in r²SCAN. In r²SCAN and PBEsol and LAK this cell or the clean one lacks the second, refined self-consistent run, so their difference is less sure.", "r²SCAN": 58.0, "PBEsol": 56.0, "LAK": 57.0}, {"member": "F at the (10-11)[1-210] symmetric tilt boundary of Ru (hcp), 2.53 per nm²", "note": "The clean boundary has 0.284 fΩ m² in r²SCAN.", "r²SCAN": 128.0, "PBEsol": 128.0, "LAK": 128.0}, {"member": "F at the (10-12)[1-210] symmetric tilt boundary of Ru (hcp), 2.92 per nm²", "note": "The clean boundary has 0.543 fΩ m² in r²SCAN. In the transmission's longer slab r²SCAN leaves a force of 0.12 eV/Å on a relaxed atom.", "r²SCAN": 26.0, "PBEsol": 25.0, "LAK": 26.0}, {"member": "F at the (10-13)[1-210] symmetric tilt boundary of Ru (hcp), 2.25 per nm²", "note": "The clean boundary has 0.318 fΩ m² in r²SCAN. In r²SCAN and PBEsol and LAK this cell or the clean one lacks the second, refined self-consistent run, so their difference is less sure. In the transmission's longer slab r²SCAN leaves a force of 0.16 eV/Å on a relaxed atom.", "r²SCAN": 54.0, "PBEsol": 54.0, "LAK": 55.0}, {"member": "F at the (11-21)[1-100] symmetric tilt boundary of Ru (hcp), 2.39 per nm²", "note": "The clean boundary has 0.396 fΩ m² in r²SCAN. From its start at the searched site the grains slid by 0.3 Å, and neighbours' distances changed by up to 0.7 Å. So the boundary has changed its form, and the added resistance includes that.", "r²SCAN": 53.0, "PBEsol": 55.0, "LAK": 52.0}, {"member": "F at the (11-22)[1-100] symmetric tilt boundary of Ru (hcp), 4.23 per nm²", "note": "The clean boundary has 0.392 fΩ m² in r²SCAN. In r²SCAN and PBEsol and LAK this cell or the clean one lacks the second, refined self-consistent run, so their difference is less sure.", "r²SCAN": 75.0, "PBEsol": 74.0, "LAK": 77.0}, {"member": "F at the (11-23)[1-100] symmetric tilt boundary of Ru (hcp), 3.63 per nm²", "note": "The clean boundary has 0.649 fΩ m² in r²SCAN. From its start at the searched site the grains slid by 0.7 Å, and neighbours' distances changed by up to 0.7 Å. So the boundary has changed its form, and the added resistance includes that. In r²SCAN and PBEsol and LAK this cell or the clean one lacks the second, refined self-consistent run, so their difference is less sure. In the transmission's longer slab r²SCAN leaves a force of 0.13 eV/Å on a relaxed atom.", "r²SCAN": 25.0, "PBEsol": 25.0, "LAK": 25.0}, {"member": "F at the (11-24)[1-100] symmetric tilt boundary of Ru (hcp), 3.1 per nm²", "note": "The clean boundary has 0.742 fΩ m² in r²SCAN. In r²SCAN and PBEsol and LAK this cell or the clean one lacks the second, refined self-consistent run, so their difference is less sure. In the transmission's longer slab r²SCAN leaves a force of 0.17 eV/Å on a relaxed atom.", "r²SCAN": 16.0, "PBEsol": 15.0, "LAK": 17.0}, {"member": "F at the (20-21)[1-210] symmetric tilt boundary of Ru (hcp), 4.18 per nm²", "note": "The clean boundary has 0.466 fΩ m² in r²SCAN. From its start at the searched site the grains slid by 0.1 Å, and neighbours' distances changed by up to 1.5 Å. So the boundary has changed its form, and the added resistance includes that. In r²SCAN and PBEsol and LAK this cell or the clean one lacks the second, refined self-consistent run, so their difference is less sure. In the transmission's longer slab r²SCAN leaves a force of 0.17 eV/Å on a relaxed atom.", "r²SCAN": 57.0, "PBEsol": 55.0, "LAK": 59.0}, {"member": "F at the (21-31) twin boundary of Ru (hcp), 3.21 per nm²", "note": "The clean boundary has 0.767 fΩ m² in r²SCAN. From its start at the searched site the grains slid by 0.4 Å, and neighbours' distances changed by up to 0.4 Å. So the boundary has changed its form, and the added resistance includes that. In r²SCAN and PBEsol and LAK this cell or the clean one lacks the second, refined self-consistent run, so their difference is less sure.", "r²SCAN": 17.0, "PBEsol": 16.0, "LAK": 17.0}, {"member": "F at the Σ11 (113)[1-10] symmetric tilt boundary of Al (fcc), 2.52 per nm²", "note": "The clean boundary has 0.347 fΩ m² in r²SCAN. In r²SCAN and PBEsol and LAK this cell or the clean one lacks the second, refined self-consistent run, so their difference is less sure.", "r²SCAN": 40.0, "PBEsol": 52.0, "LAK": 38.0}, {"member": "F at the Σ11 (113)[1-10] symmetric tilt boundary of Ir (fcc), 2.72 per nm²", "note": "The clean boundary has 0.286 fΩ m² in r²SCAN. In PBEsol+SOC this cell or the clean one lacks the second, refined self-consistent run, so their difference is less sure.", "r²SCAN": 66.0, "PBEsol": 65.0, "LAK": 66.0, "PBEsol+SOC": 52.0}, {"member": "F at the Σ11 (113)[1-10] symmetric tilt boundary of Mo (bcc), 3.04 per nm²", "note": "The clean boundary has 0.858 fΩ m² in r²SCAN. From its start at the searched site the grains slid by 0.3 Å, and neighbours' distances changed by up to 1.4 Å. So the boundary has changed its form, and the added resistance includes that. In r²SCAN and PBEsol and LAK this cell or the clean one lacks the second, refined self-consistent run, so their difference is less sure. In the transmission's longer slab r²SCAN leaves a force of 0.15 eV/Å on a relaxed atom.", "r²SCAN": 23.0, "PBEsol": 24.0, "LAK": 23.0}, {"member": "F at the Σ11 (113)[1-10] symmetric tilt boundary of Rh (fcc), 2.78 per nm²", "note": "The clean boundary has 0.194 fΩ m² in r²SCAN.", "r²SCAN": 69.0, "PBEsol": 66.0, "LAK": 73.0}, {"member": "F at the Σ11 (332)[1-10] symmetric tilt boundary of Mo (bcc), 4.3 per nm²", "note": "The clean boundary has 0.914 fΩ m² in r²SCAN. In r²SCAN and PBEsol and LAK this cell or the clean one lacks the second, refined self-consistent run, so their difference is less sure. In the transmission's longer slab r²SCAN leaves a force of 0.12 eV/Å on a relaxed atom.", "r²SCAN": 16.0, "PBEsol": 14.0, "LAK": 17.0}, {"member": "F at the Σ13 (431)[-111] symmetric tilt boundary of Mo (bcc), 3.95 per nm²", "note": "The clean boundary has 0.811 fΩ m² in r²SCAN. In r²SCAN and PBEsol and LAK this cell or the clean one lacks the second, refined self-consistent run, so their difference is less sure. In the transmission's longer slab r²SCAN leaves a force of 0.11 eV/Å on a relaxed atom.", "r²SCAN": 37.0, "PBEsol": 36.0, "LAK": 37.0}, {"member": "F at the Σ13 (510)[001] symmetric tilt boundary of Mo (bcc), 3.95 per nm²", "note": "The clean boundary has 0.588 fΩ m² in r²SCAN. In r²SCAN and PBEsol and LAK this cell or the clean one lacks the second, refined self-consistent run, so their difference is less sure.", "r²SCAN": 115.0, "PBEsol": 110.0, "LAK": 120.0}, {"member": "F at the Σ13 (510)[001] symmetric tilt boundary of W (bcc), 3.91 per nm²", "note": "The clean boundary has 0.788 fΩ m² in r²SCAN. In r²SCAN and PBEsol and LAK and PBEsol+SOC this cell or the clean one lacks the second, refined self-consistent run, so their difference is less sure.", "r²SCAN": 153.0, "PBEsol": 129.0, "LAK": 179.0, "PBEsol+SOC": 112.0}, {"member": "F at the Σ17 (530)[001] symmetric tilt boundary of Mo (bcc), 3.46 per nm²", "note": "The clean boundary has 0.86 fΩ m² in r²SCAN. From its start at the searched site the grains slid by 1.8 Å, and neighbours' distances changed by up to 1.8 Å. So the boundary has changed its form, and the added resistance includes that. In r²SCAN and PBEsol and LAK this cell or the clean one lacks the second, refined self-consistent run, so their difference is less sure.", "r²SCAN": 12.0, "PBEsol": 13.0, "LAK": 10.0}, {"member": "F at the Σ17 (530)[001] symmetric tilt boundary of W (bcc), 3.42 per nm²", "note": "The clean boundary has 1.54 fΩ m² in r²SCAN. From its start at the searched site the grains slid by 0.9 Å, and neighbours' distances changed by up to 1.1 Å. So the boundary has changed its form, and the added resistance includes that. In r²SCAN and PBEsol and LAK and PBEsol+SOC this cell or the clean one lacks the second, refined self-consistent run, so their difference is less sure. In the transmission's longer slab r²SCAN leaves a force of 0.14 eV/Å on a relaxed atom.", "r²SCAN": -7.0, "PBEsol": -7.0, "LAK": -1.0, "PBEsol+SOC": -5.0}, {"member": "F at the Σ19 (116)[1-10] symmetric tilt boundary of Mo (bcc), 3.27 per nm²", "note": "The clean boundary has 0.851 fΩ m² in r²SCAN. From its start at the searched site the grains slid by 0.5 Å, and neighbours' distances changed by up to 1.1 Å. So the boundary has changed its form, and the added resistance includes that. In r²SCAN and PBEsol and LAK this cell or the clean one lacks the second, refined self-consistent run, so their difference is less sure.", "r²SCAN": 9.0, "PBEsol": 12.0, "LAK": 6.0}, {"member": "F at the Σ19 (116)[1-10] symmetric tilt boundary of W (bcc), 3.23 per nm²", "note": "The clean boundary has 1.3 fΩ m² in r²SCAN. From its start at the searched site the grains slid by 0.4 Å, and neighbours' distances changed by up to 1.1 Å. So the boundary has changed its form, and the added resistance includes that. The methods differ by more than twofold on what the guest adds, so its size is unsettled. In r²SCAN and PBEsol and LAK and PBEsol+SOC this cell or the clean one lacks the second, refined self-consistent run, so their difference is less sure. In the transmission's longer slab r²SCAN leaves a force of 0.11 eV/Å on a relaxed atom.", "r²SCAN": -6.0, "PBEsol": 0.0, "LAK": -13.0, "PBEsol+SOC": 2.0}, {"member": "F at the Σ3 (110) twist boundary of Mo (bcc), 2.37 per nm²", "note": "The clean boundary has 0.76 fΩ m² in r²SCAN. In r²SCAN and PBEsol and LAK this cell or the clean one lacks the second, refined self-consistent run, so their difference is less sure.", "r²SCAN": 40.0, "PBEsol": 37.0, "LAK": 42.0}, {"member": "F at the Σ3 (111)[1-10] symmetric tilt boundary of Al (fcc), 2.89 per nm²", "note": "The clean boundary has 0.136 fΩ m² in r²SCAN. In r²SCAN the guest hardly binds to this boundary, if at all, so it wouldn't gather there. Its site lies 1.8 Å from the plane. In r²SCAN and PBEsol and LAK this cell or the clean one lacks the second, refined self-consistent run, so their difference is less sure.", "r²SCAN": 143.0, "PBEsol": 128.0, "LAK": 156.0}, {"member": "F at the Σ3 (111)[1-10] symmetric tilt boundary of Ir (fcc), 3.12 per nm²", "note": "The clean boundary has 0.0979 fΩ m² in r²SCAN. In r²SCAN and PBEsol and LAK and PBEsol+SOC this cell or the clean one lacks the second, refined self-consistent run, so their difference is less sure.", "r²SCAN": 286.0, "PBEsol": 294.0, "LAK": 286.0, "PBEsol+SOC": 207.0}, {"member": "F at the Σ3 (111)[1-10] symmetric tilt boundary of Mo (bcc), 2.91 per nm²", "note": "The clean boundary has 0.785 fΩ m² in r²SCAN. In r²SCAN and PBEsol and LAK this cell or the clean one lacks the second, refined self-consistent run, so their difference is less sure.", "r²SCAN": 11.0, "PBEsol": 10.0, "LAK": 12.0}, {"member": "F at the Σ3 (111)[1-10] symmetric tilt boundary of Rh (fcc), 3.2 per nm²", "note": "The clean boundary has 0.0737 fΩ m² in r²SCAN. In r²SCAN and PBEsol and LAK this cell or the clean one lacks the second, refined self-consistent run, so their difference is less sure.", "r²SCAN": 309.0, "PBEsol": 296.0, "LAK": 335.0}, {"member": "F at the Σ3 (111)[1-10] symmetric tilt boundary of W (bcc), 2.87 per nm²", "note": "The clean boundary has 1.47 fΩ m² in r²SCAN. From its start at the searched site the grains slid by 0.4 Å, and neighbours' distances changed by up to 0.5 Å. So the boundary has changed its form, and the added resistance includes that. The methods differ by more than twofold on what the guest adds, so its size is unsettled. In r²SCAN and PBEsol and LAK and PBEsol+SOC this cell or the clean one lacks the second, refined self-consistent run, so their difference is less sure.", "r²SCAN": -6.0, "PBEsol": -8.0, "LAK": -4.0, "PBEsol+SOC": 2.0}, {"member": "F at the Σ3 (112)[1-10] symmetric tilt boundary of Al (fcc), 2.56 per nm²", "note": "The clean boundary has 0.339 fΩ m² in r²SCAN. In r²SCAN and PBEsol and LAK this cell or the clean one lacks the second, refined self-consistent run, so their difference is less sure.", "r²SCAN": 49.0, "PBEsol": 54.0, "LAK": 48.0}, {"member": "F at the Σ3 (112)[1-10] symmetric tilt boundary of Ir (fcc), 2.76 per nm²", "note": "The clean boundary has 0.575 fΩ m² in r²SCAN. In r²SCAN and PBEsol and LAK and PBEsol+SOC this cell or the clean one lacks the second, refined self-consistent run, so their difference is less sure.", "r²SCAN": 24.0, "PBEsol": 24.0, "LAK": 24.0, "PBEsol+SOC": 20.0}, {"member": "F at the Σ3 (112)[1-10] symmetric tilt boundary of Mo (bcc), 2.74 per nm²", "note": "The clean boundary has 0.653 fΩ m² in r²SCAN. In the transmission's longer slab r²SCAN leaves a force of 0.12 eV/Å on a relaxed atom.", "r²SCAN": 42.0, "PBEsol": 38.0, "LAK": 47.0}, {"member": "F at the Σ3 (112)[1-10] symmetric tilt boundary of Rh (fcc), 2.83 per nm²", "note": "The clean boundary has 0.367 fΩ m² in r²SCAN. In r²SCAN and PBEsol and LAK this cell or the clean one lacks the second, refined self-consistent run, so their difference is less sure.", "r²SCAN": 32.0, "PBEsol": 29.0, "LAK": 35.0}, {"member": "F at the Σ3 (112)[1-10] symmetric tilt boundary of W (bcc), 2.71 per nm²", "note": "The clean boundary has 0.995 fΩ m² in r²SCAN. In r²SCAN and PBEsol and LAK and PBEsol+SOC this cell or the clean one lacks the second, refined self-consistent run, so their difference is less sure. In the transmission's longer slab r²SCAN leaves a force of 0.11 eV/Å on a relaxed atom.", "r²SCAN": 48.0, "PBEsol": 42.0, "LAK": 53.0, "PBEsol+SOC": 38.0}, {"member": "F at the Σ5 (001) twist boundary of Ir (fcc), 2.71 per nm²", "note": "The clean boundary has 0.604 fΩ m² in r²SCAN. From its start at the searched site the grains slid by 0.4 Å, and neighbours' distances changed by up to 0.4 Å. So the boundary has changed its form, and the added resistance includes that. In r²SCAN and PBEsol and LAK and PBEsol+SOC this cell or the clean one lacks the second, refined self-consistent run, so their difference is less sure.", "r²SCAN": 25.0, "PBEsol": 23.0, "LAK": 27.0, "PBEsol+SOC": 22.0}, {"member": "F at the Σ5 (001) twist boundary of Mo (bcc), 2.01 per nm²", "note": "The clean boundary has 1.12 fΩ m² in r²SCAN. In r²SCAN and PBEsol and LAK this cell or the clean one lacks the second, refined self-consistent run, so their difference is less sure. In the transmission's longer slab r²SCAN leaves a force of 0.12 eV/Å on a relaxed atom.", "r²SCAN": 24.0, "PBEsol": 22.0, "LAK": 25.0}, {"member": "F at the Σ5 (001) twist boundary of Rh (fcc), 2.77 per nm²", "note": "The clean boundary has 0.398 fΩ m² in r²SCAN. From its start at the searched site the grains slid by 0.4 Å, and neighbours' distances changed by up to 0.3 Å. So the boundary has changed its form, and the added resistance includes that. In r²SCAN and PBEsol and LAK this cell or the clean one lacks the second, refined self-consistent run, so their difference is less sure.", "r²SCAN": 26.0, "PBEsol": 22.0, "LAK": 29.0}, {"member": "F at the Σ5 (210)[001] symmetric tilt boundary of Ir (fcc), 3.03 per nm²", "note": "The clean boundary has 0.458 fΩ m² in r²SCAN. From its start at the searched site the grains slid by 0.4 Å, and neighbours' distances changed by up to 0.6 Å. So the boundary has changed its form, and the added resistance includes that. In PBEsol+SOC this cell or the clean one lacks the second, refined self-consistent run, so their difference is less sure. In the transmission's longer slab r²SCAN leaves a force of 0.10 eV/Å on a relaxed atom.", "r²SCAN": 72.0, "PBEsol": 68.0, "LAK": 72.0, "PBEsol+SOC": 58.0}, {"member": "F at the Σ5 (210)[001] symmetric tilt boundary of Mo (bcc), 1.13 per nm²", "note": "The clean boundary has 0.946 fΩ m² in r²SCAN. In r²SCAN and PBEsol and LAK this cell or the clean one lacks the second, refined self-consistent run, so their difference is less sure.", "r²SCAN": -8.0, "PBEsol": -9.0, "LAK": -7.0}, {"member": "F at the Σ5 (210)[001] symmetric tilt boundary of Rh (fcc), 3.1 per nm²", "note": "The clean boundary has 0.309 fΩ m² in r²SCAN. From its start at the searched site the grains slid by 1.2 Å, and neighbours' distances changed by up to 1.2 Å. So the boundary has changed its form, and the added resistance includes that. In the transmission's longer slab r²SCAN leaves a force of 0.12 eV/Å on a relaxed atom.", "r²SCAN": 57.0, "PBEsol": 52.0, "LAK": 60.0}, {"member": "F at the Σ5 (210)[001] symmetric tilt boundary of W (bcc), 1.11 per nm²", "note": "The clean boundary has 1.42 fΩ m² in r²SCAN. The methods differ by more than twofold on what the guest adds, so its size is unsettled. In r²SCAN and PBEsol and LAK and PBEsol+SOC this cell or the clean one lacks the second, refined self-consistent run, so their difference is less sure. In the transmission's longer slab r²SCAN leaves a force of 0.14 eV/Å on a relaxed atom.", "r²SCAN": -7.0, "PBEsol": -8.0, "LAK": -1.0, "PBEsol+SOC": -8.0}, {"member": "F at the Σ5 (310)[001] symmetric tilt boundary of Al (fcc), 3.96 per nm²", "note": "The clean boundary has 0.345 fΩ m² in r²SCAN. From its start at the searched site the grains slid by 0.4 Å, and neighbours' distances changed by up to 0.4 Å. So the boundary has changed its form, and the added resistance includes that. In r²SCAN and PBEsol and LAK this cell or the clean one lacks the second, refined self-consistent run, so their difference is less sure.", "r²SCAN": 133.0, "PBEsol": 139.0, "LAK": 136.0}, {"member": "F at the Σ5 (310)[001] symmetric tilt boundary of Ir (fcc), 4.28 per nm²", "note": "The clean boundary has 0.789 fΩ m² in r²SCAN. From its start at the searched site the grains slid by 0.6 Å, and neighbours' distances changed by up to 0.7 Å. So the boundary has changed its form, and the added resistance includes that. The methods differ by more than twofold on what the guest adds, so its size is unsettled. In r²SCAN and PBEsol and LAK and PBEsol+SOC this cell or the clean one lacks the second, refined self-consistent run, so their difference is less sure. In the transmission's longer slab r²SCAN leaves a force of 0.10 eV/Å on a relaxed atom.", "r²SCAN": 11.0, "PBEsol": 8.0, "LAK": 12.0, "PBEsol+SOC": 2.0}, {"member": "F at the Σ5 (310)[001] symmetric tilt boundary of Mo (bcc), 3.19 per nm²", "note": "The clean boundary has 0.666 fΩ m² in r²SCAN.", "r²SCAN": 51.0, "PBEsol": 48.0, "LAK": 55.0}, {"member": "F at the Σ5 (310)[001] symmetric tilt boundary of Rh (fcc), 1.09 per nm²", "note": "The clean boundary has 0.525 fΩ m² in r²SCAN. In r²SCAN and PBEsol and LAK this cell or the clean one lacks the second, refined self-consistent run, so their difference is less sure. In the transmission's longer slab r²SCAN leaves a force of 0.12 eV/Å on a relaxed atom.", "r²SCAN": -5.0, "PBEsol": -6.0, "LAK": -4.0}, {"member": "F at the Σ5 (310)[001] symmetric tilt boundary of W (bcc), 3.15 per nm²", "note": "The clean boundary has 1.13 fΩ m² in r²SCAN. In r²SCAN and PBEsol and LAK and PBEsol+SOC this cell or the clean one lacks the second, refined self-consistent run, so their difference is less sure.", "r²SCAN": 27.0, "PBEsol": 31.0, "LAK": 25.0, "PBEsol+SOC": 22.0}, {"member": "F at the Σ7 (0001) twist boundary of Ru (hcp), 2.26 per nm²", "note": "The clean boundary has 0.627 fΩ m² in r²SCAN. From its start at the searched site the grains slid by 0.5 Å, and neighbours' distances changed by up to 1.1 Å. So the boundary has changed its form, and the added resistance includes that. In r²SCAN and PBEsol and LAK this cell or the clean one lacks the second, refined self-consistent run, so their difference is less sure.", "r²SCAN": 9.0, "PBEsol": 10.0, "LAK": 9.0}, {"member": "F at the Σ7 (21-30)[0001] symmetric tilt boundary of Ru (hcp), 3.28 per nm²", "note": "The clean boundary has 0.576 fΩ m² in r²SCAN. From its start at the searched site the grains slid by 0.4 Å, and neighbours' distances changed by up to 0.3 Å. So the boundary has changed its form, and the added resistance includes that.", "r²SCAN": 7.0, "PBEsol": 5.0, "LAK": 8.0}, {"member": "F at the Σ7 (321)[-111] symmetric tilt boundary of Ir (fcc), 3.62 per nm²", "note": "The clean boundary has 0.755 fΩ m² in r²SCAN. From its start at the searched site the grains slid by 0.5 Å, and neighbours' distances changed by up to 0.3 Å. So the boundary has changed its form, and the added resistance includes that. In r²SCAN and PBEsol and LAK and PBEsol+SOC this cell or the clean one lacks the second, refined self-consistent run, so their difference is less sure.", "r²SCAN": 16.0, "PBEsol": 16.0, "LAK": 14.0, "PBEsol+SOC": 15.0}, {"member": "F at the Σ7 (321)[-111] symmetric tilt boundary of Mo (bcc), 2.69 per nm²", "note": "The clean boundary has 0.767 fΩ m² in r²SCAN. In r²SCAN and PBEsol and LAK this cell or the clean one lacks the second, refined self-consistent run, so their difference is less sure. In the transmission's longer slab r²SCAN leaves a force of 0.12 eV/Å on a relaxed atom.", "r²SCAN": 31.0, "PBEsol": 29.0, "LAK": 32.0}, {"member": "F at the Σ7 (321)[-111] symmetric tilt boundary of Rh (fcc), 3.7 per nm²", "note": "The clean boundary has 0.503 fΩ m² in r²SCAN. From its start at the searched site the grains slid by 0.5 Å, and neighbours' distances changed by up to 0.6 Å. So the boundary has changed its form, and the added resistance includes that. In r²SCAN and PBEsol and LAK this cell or the clean one lacks the second, refined self-consistent run, so their difference is less sure.", "r²SCAN": 20.0, "PBEsol": 19.0, "LAK": 21.0}, {"member": "F at the Σ9 (114)[1-10] symmetric tilt boundary of Ir (fcc), 3.19 per nm²", "note": "The clean boundary has 0.55 fΩ m² in r²SCAN. Few or none of the search's random starts led straight to this form, so a lower one may well exist. In r²SCAN and PBEsol and LAK and PBEsol+SOC this cell or the clean one lacks the second, refined self-consistent run, so their difference is less sure.", "r²SCAN": 33.0, "PBEsol": 32.0, "LAK": 33.0, "PBEsol+SOC": 27.0}, {"member": "F at the Σ9 (114)[1-10] symmetric tilt boundary of Mo (bcc), 2.37 per nm²", "note": "The clean boundary has 0.891 fΩ m² in r²SCAN.", "r²SCAN": 12.0, "PBEsol": 13.0, "LAK": 12.0}, {"member": "F at the Σ9 (114)[1-10] symmetric tilt boundary of Rh (fcc), 3.26 per nm²", "note": "The clean boundary has 0.41 fΩ m² in r²SCAN. From its start at the searched site the grains slid by 0.0 Å, and neighbours' distances changed by up to 1.4 Å. So the boundary has changed its form, and the added resistance includes that. In r²SCAN and PBEsol and LAK this cell or the clean one lacks the second, refined self-consistent run, so their difference is less sure.", "r²SCAN": 23.0, "PBEsol": 21.0, "LAK": 25.0}, {"member": "F at the Σ9 (114)[1-10] symmetric tilt boundary of W (bcc), 2.35 per nm²", "note": "The clean boundary has 1.32 fΩ m² in r²SCAN. The methods differ by more than twofold on what the guest adds, so its size is unsettled. In r²SCAN and PBEsol and LAK and PBEsol+SOC this cell or the clean one lacks the second, refined self-consistent run, so their difference is less sure. In the transmission's longer slab r²SCAN leaves a force of 0.10 eV/Å on a relaxed atom.", "r²SCAN": 31.0, "PBEsol": 26.0, "LAK": 37.0, "PBEsol+SOC": 14.0}, {"member": "F at the Σ9 (221)[1-10] symmetric tilt boundary of Ir (fcc), 2.25 per nm²", "note": "The clean boundary has 0.634 fΩ m² in r²SCAN. In r²SCAN and PBEsol and LAK and PBEsol+SOC this cell or the clean one lacks the second, refined self-consistent run, so their difference is less sure.", "r²SCAN": 5.0, "PBEsol": 6.0, "LAK": 4.0, "PBEsol+SOC": 4.0}, {"member": "F at the Σ9 (221)[1-10] symmetric tilt boundary of Mo (bcc), 1.12 per nm²", "note": "The clean boundary has 0.893 fΩ m² in r²SCAN. In r²SCAN and PBEsol and LAK this cell or the clean one lacks the second, refined self-consistent run, so their difference is less sure. In the transmission's longer slab r²SCAN leaves a force of 0.10 eV/Å on a relaxed atom.", "r²SCAN": -1.0, "PBEsol": 0.0, "LAK": -2.0}, {"member": "F at the Σ9 (221)[1-10] symmetric tilt boundary of Rh (fcc), 2.31 per nm²", "note": "The clean boundary has 0.405 fΩ m² in r²SCAN. In r²SCAN and PBEsol and LAK this cell or the clean one lacks the second, refined self-consistent run, so their difference is less sure.", "r²SCAN": 13.0, "PBEsol": 14.0, "LAK": 12.0}], "agreement": {"margin": 3.0, "all methods": {"on_each_member's_sign": {"agree": 93, "disagree": 0, "too_close_to_tell": 8}, "on_each_pair's_order": {"agree": 4632, "disagree": 35, "too_close_to_tell": 383}}, "PBEsol against r²SCAN": {"on_each_member's_sign": {"agree": 97, "disagree": 0, "too_close_to_tell": 4}, "on_each_pair's_order": {"agree": 4692, "disagree": 10, "too_close_to_tell": 348}, "mean_difference": -3.18, "mean_absolute_difference_as_percent_of_the_mean_size": 5.9, "mean_absolute_difference_in_changes_between_members_as_percent_of_their_mean_size": 6.8}, "LAK against r²SCAN": {"on_each_member's_sign": {"agree": 96, "disagree": 0, "too_close_to_tell": 5}, "on_each_pair's_order": {"agree": 4748, "disagree": 2, "too_close_to_tell": 300}, "mean_difference": 1.2, "mean_absolute_difference_as_percent_of_the_mean_size": 3.1, "mean_absolute_difference_in_changes_between_members_as_percent_of_their_mean_size": 3.6}, "PBEsol+SOC against r²SCAN": {"on_each_member's_sign": {"agree": 14, "disagree": 0, "too_close_to_tell": 3}, "on_each_pair's_order": {"agree": 117, "disagree": 3, "too_close_to_tell": 16}, "mean_difference": -11.0, "mean_absolute_difference_as_percent_of_the_mean_size": 27.1, "mean_absolute_difference_in_changes_between_members_as_percent_of_their_mean_size": 28.7}}}]}